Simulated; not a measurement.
{"series": "Added H atoms in amorphous InGaZnO₄", "what_changes": "the rate at which its melt was cooled, of whose effect the cells' later ageing undoes a part", "about": "These values are gathered from the members' own records, and the series may have further members that aren't given here. A pair of members is compared in the methods that have both. The methods disagree on it if two put it in opposite orders, each by more than any stated margin, and it's otherwise too close to tell if one is within that margin. Signs are counted likewise. A percentage is null where the mean size is within the margin. Agreement between methods doesn't show that they're right.", "quantities": [{"quantity": "the share of sites that aren't at charge +1 with the Fermi level at the conduction edge, before any hop, in %", "methods_and_checks": ["Plane-wave PAW DFT, in periodic amorphous cells of about 72 metal atoms that a learned potential quenched and r²SCAN relaxed. r²SCAN found the structures, and the hybrids are single points there. DD-PBE0 has 1/ε∞ of exact exchange, and HISS is a double range-separated hybrid. \"HSE06, relaxed\" is no single point, but has each structure converged again in HSE06. At each charge DFT relaxed starting structures about the site, and for a full shell that stayed there a learned potential proposed more. The lowest form at the site was taken, which needn't be the lowest in the cell. Where hops were searched, it then settled, step by step, into any lower minimum that it reaches with its electrons kept, either over less than 0.2 eV or, if that minimum is no hop away, by a way no higher than its lowest hop. Values are for the settled form unless they say otherwise. H was searched throughout one sphere, of radius 3.5 Å about an O, so its forms lie at different places. At +1 it's a hydroxyl. At −1 it was searched as H⁻ on metal, and separately as a hydroxyl beside two electrons that metals trap within 4.2 Å of the H, and a level takes the lower of those in each method unless it says otherwise. That second search mostly began by drawing two metals together as the O between them made way. It had no learned potential, hops or settling, so how fast its form arises is unknown, and charge 0 wasn't started from it. A formation energy has the Fermi level at the conduction edge, counts O from ½O₂ and H from ½H₂ at rest, and has Kumagai and Oba's correction for a charge's images. A level (q/q′) is the Fermi level at which those charges tie. Levels are counted from the same method's conduction edge in the perfect cell, with its atoms at rest, so a negative one is in the gap and a positive one in the band. A site that traps nothing in r²SCAN counts as a donor in the hybrids too, in which no search was made. From each method's conduction edge, 29 levels lay on average 0.57 eV higher in r²SCAN than in the RPA with G₀W₀'s edge, and 0.40 higher in HSE06 (19 and 14% of G₀W₀'s gap). DD-PBE0's and HISS's differed from the RPA's by 2 and 5% of it (root mean squares), though their gaps are 17% wider. In a larger sample r²SCAN's offset from the RPA was about 60% greater in Ga₂O₃ than in In-rich films, and HSE06's 35% (from seven and eight levels), so both probably understate a fall in levels with Ga. Shallow forms may ionise in a larger cell, and are commonest in films with little Ga. We found no measured thermodynamic level or formation energy of this defect in an amorphous film, so those and their trends with composition are unchecked. r²SCAN and HSE06 make H a shallow donor in crystalline ZnO, In₂O₃ and β-Ga₂O₃, as H or muonium is observed to be, while DD-PBE0 and HISS put its (+1/−1) level 0.3 eV under β-Ga₂O₃'s conduction edge. In dense amorphous InGaZnO₄ each method makes the lowest H⁺ stabler than the lowest H⁻ up to the conduction edge, in all eight cells, and in HSE06 no neutral atom was stable at any of 58 sites, as measured carriers and muons imply. A hydroxyl beside two trapped electrons, which was searched after that check, is stabler than the cell's lowest H⁺ at the edge in one of them in DD-PBE0 and HISS, and in none in r²SCAN or HSE06. With no bar set, H⁻'s filled level there (at the 50 or so sites where it stood out from the valence band) was on average 27% shallower in HSE06 than a measured state that grows with H but may be OH's, and 3 to 6% deeper in HISS and DD-PBE0. Five of hydrogen's harmonic wavenumbers in crystalline ZnO and In₂O₃ were 5.3% from measured ones in r²SCAN (root mean square, with the stretches' anharmonicity taken out), which just misses our bar of 5%. HSE06's gap of amorphous InGaZnO₄ is 21% under measured ones, and DD-PBE0's and HISS's are 8 to 9% over."], "members": [{"member": "cooled at 3 K/ps", "note": "Of 32 sites.", "r²SCAN": 0.0, "HSE06": 0.0, "DD-PBE0": 0.0, "HISS": 0.0}, {"member": "cooled at 10 K/ps", "note": "Of 64 sites.", "r²SCAN": 0.0, "HSE06": 0.0, "DD-PBE0": 11.0, "HISS": 6.0}, {"member": "cooled at 270 K/ps", "note": "Of 32 sites.", "r²SCAN": 0.0, "HSE06": 0.0, "DD-PBE0": 22.0, "HISS": 12.0}], "agreement": {"margin": 12.0, "all methods": {"on_each_member's_sign": {"agree": 0, "disagree": 0, "too_close_to_tell": 3}, "on_each_pair's_order": {"agree": 0, "disagree": 0, "too_close_to_tell": 3}}, "HSE06 against r²SCAN": {"on_each_member's_sign": {"agree": 0, "disagree": 0, "too_close_to_tell": 3}, "on_each_pair's_order": {"agree": 0, "disagree": 0, "too_close_to_tell": 3}, "mean_difference": 0.0, "mean_absolute_difference_as_percent_of_the_mean_size": null, "mean_absolute_difference_in_changes_between_members_as_percent_of_their_mean_size": null}, "DD-PBE0 against r²SCAN": {"on_each_member's_sign": {"agree": 0, "disagree": 0, "too_close_to_tell": 3}, "on_each_pair's_order": {"agree": 0, "disagree": 0, "too_close_to_tell": 3}, "mean_difference": 11.0, "mean_absolute_difference_as_percent_of_the_mean_size": null, "mean_absolute_difference_in_changes_between_members_as_percent_of_their_mean_size": null}, "HISS against r²SCAN": {"on_each_member's_sign": {"agree": 0, "disagree": 0, "too_close_to_tell": 3}, "on_each_pair's_order": {"agree": 0, "disagree": 0, "too_close_to_tell": 3}, "mean_difference": 6.0, "mean_absolute_difference_as_percent_of_the_mean_size": null, "mean_absolute_difference_in_changes_between_members_as_percent_of_their_mean_size": null}}}, {"quantity": "the mean over sites of the level (+1/−1) from the conduction edge, in eV", "methods_and_checks": ["Plane-wave PAW DFT, in periodic amorphous cells of about 72 metal atoms that a learned potential quenched and r²SCAN relaxed. r²SCAN found the structures, and the hybrids are single points there. DD-PBE0 has 1/ε∞ of exact exchange, and HISS is a double range-separated hybrid. \"HSE06, relaxed\" is no single point, but has each structure converged again in HSE06. At each charge DFT relaxed starting structures about the site, and for a full shell that stayed there a learned potential proposed more. The lowest form at the site was taken, which needn't be the lowest in the cell. Where hops were searched, it then settled, step by step, into any lower minimum that it reaches with its electrons kept, either over less than 0.2 eV or, if that minimum is no hop away, by a way no higher than its lowest hop. Values are for the settled form unless they say otherwise. H was searched throughout one sphere, of radius 3.5 Å about an O, so its forms lie at different places. At +1 it's a hydroxyl. At −1 it was searched as H⁻ on metal, and separately as a hydroxyl beside two electrons that metals trap within 4.2 Å of the H, and a level takes the lower of those in each method unless it says otherwise. That second search mostly began by drawing two metals together as the O between them made way. It had no learned potential, hops or settling, so how fast its form arises is unknown, and charge 0 wasn't started from it. A formation energy has the Fermi level at the conduction edge, counts O from ½O₂ and H from ½H₂ at rest, and has Kumagai and Oba's correction for a charge's images. A level (q/q′) is the Fermi level at which those charges tie. Levels are counted from the same method's conduction edge in the perfect cell, with its atoms at rest, so a negative one is in the gap and a positive one in the band. A site that has no such form, as one that traps nothing, has no value. Two sites of a cell that give the same values, as where they lead to one form, count once. The methods share their sites, so they can agree on a difference that is only the sites' scatter, and the margin is only about one standard error of a difference. From each method's conduction edge, 29 levels lay on average 0.57 eV higher in r²SCAN than in the RPA with G₀W₀'s edge, and 0.40 higher in HSE06 (19 and 14% of G₀W₀'s gap). DD-PBE0's and HISS's differed from the RPA's by 2 and 5% of it (root mean squares), though their gaps are 17% wider. In a larger sample r²SCAN's offset from the RPA was about 60% greater in Ga₂O₃ than in In-rich films, and HSE06's 35% (from seven and eight levels), so both probably understate a fall in levels with Ga. Shallow forms may ionise in a larger cell, and are commonest in films with little Ga. We found no measured thermodynamic level or formation energy of this defect in an amorphous film, so those and their trends with composition are unchecked. r²SCAN and HSE06 make H a shallow donor in crystalline ZnO, In₂O₃ and β-Ga₂O₃, as H or muonium is observed to be, while DD-PBE0 and HISS put its (+1/−1) level 0.3 eV under β-Ga₂O₃'s conduction edge. In dense amorphous InGaZnO₄ each method makes the lowest H⁺ stabler than the lowest H⁻ up to the conduction edge, in all eight cells, and in HSE06 no neutral atom was stable at any of 58 sites, as measured carriers and muons imply. A hydroxyl beside two trapped electrons, which was searched after that check, is stabler than the cell's lowest H⁺ at the edge in one of them in DD-PBE0 and HISS, and in none in r²SCAN or HSE06. With no bar set, H⁻'s filled level there (at the 50 or so sites where it stood out from the valence band) was on average 27% shallower in HSE06 than a measured state that grows with H but may be OH's, and 3 to 6% deeper in HISS and DD-PBE0. Five of hydrogen's harmonic wavenumbers in crystalline ZnO and In₂O₃ were 5.3% from measured ones in r²SCAN (root mean square, with the stretches' anharmonicity taken out), which just misses our bar of 5%. HSE06's gap of amorphous InGaZnO₄ is 21% under measured ones, and DD-PBE0's and HISS's are 8 to 9% over."], "members": [{"member": "cooled at 3 K/ps", "note": "Over 31 of 32 sites, with a standard error of about 0.03. At 12 of those 31 sites it rests on a form that is shallow in r²SCAN, with a filled level over the conduction edge or within 0.3 eV of it, and half or more of such forms ionised in a larger cell.", "r²SCAN": 0.94, "HSE06": 0.75, "DD-PBE0": 0.37, "HISS": 0.44, "HSE06, relaxed": 0.71}, {"member": "cooled at 10 K/ps", "note": "Over 62 of 64 sites, with a standard error of about 0.03. At 23 of those 62 sites it rests on a form that is shallow in r²SCAN, with a filled level over the conduction edge or within 0.3 eV of it, and half or more of such forms ionised in a larger cell.", "r²SCAN": 0.87, "HSE06": 0.68, "DD-PBE0": 0.29, "HISS": 0.39, "HSE06, relaxed": 0.64}, {"member": "cooled at 270 K/ps", "note": "Over 30 of 32 sites, with a standard error of about 0.04. At 11 of those 30 sites it rests on a form that is shallow in r²SCAN, with a filled level over the conduction edge or within 0.3 eV of it, and half or more of such forms ionised in a larger cell.", "r²SCAN": 0.75, "HSE06": 0.55, "DD-PBE0": 0.15, "HISS": 0.25, "HSE06, relaxed": 0.52}], "agreement": {"margin": 0.06, "all methods": {"on_each_member's_sign": {"agree": 3, "disagree": 0}, "on_each_pair's_order": {"agree": 2, "disagree": 0, "too_close_to_tell": 1}}, "HSE06 against r²SCAN": {"on_each_member's_sign": {"agree": 3, "disagree": 0}, "on_each_pair's_order": {"agree": 3, "disagree": 0}, "mean_difference": -0.193, "mean_absolute_difference_as_percent_of_the_mean_size": 22.7, "mean_absolute_difference_in_changes_between_members_as_percent_of_their_mean_size": 5.3}, "DD-PBE0 against r²SCAN": {"on_each_member's_sign": {"agree": 3, "disagree": 0}, "on_each_pair's_order": {"agree": 3, "disagree": 0}, "mean_difference": -0.583, "mean_absolute_difference_as_percent_of_the_mean_size": 68.4, "mean_absolute_difference_in_changes_between_members_as_percent_of_their_mean_size": 15.8}, "HISS against r²SCAN": {"on_each_member's_sign": {"agree": 3, "disagree": 0}, "on_each_pair's_order": {"agree": 2, "disagree": 0, "too_close_to_tell": 1}, "mean_difference": -0.493, "mean_absolute_difference_as_percent_of_the_mean_size": 57.8, "mean_absolute_difference_in_changes_between_members_as_percent_of_their_mean_size": 10.5}, "HSE06, relaxed against r²SCAN": {"on_each_member's_sign": {"agree": 3, "disagree": 0}, "on_each_pair's_order": {"agree": 3, "disagree": 0}, "mean_difference": -0.23, "mean_absolute_difference_as_percent_of_the_mean_size": 27.0, "mean_absolute_difference_in_changes_between_members_as_percent_of_their_mean_size": 0.0}}}, {"quantity": "the mean over sites of the level (+1/−1) from the conduction edge once each charge has made the most downhill of its lowest few hops, if any, in eV", "methods_and_checks": ["Plane-wave PAW DFT, in periodic amorphous cells of about 72 metal atoms that a learned potential quenched and r²SCAN relaxed. r²SCAN found the structures, and the hybrids are single points there. DD-PBE0 has 1/ε∞ of exact exchange, and HISS is a double range-separated hybrid. \"HSE06, relaxed\" is no single point, but has each structure converged again in HSE06. At each charge DFT relaxed starting structures about the site, and for a full shell that stayed there a learned potential proposed more. The lowest form at the site was taken, which needn't be the lowest in the cell. Where hops were searched, it then settled, step by step, into any lower minimum that it reaches with its electrons kept, either over less than 0.2 eV or, if that minimum is no hop away, by a way no higher than its lowest hop. Values are for the settled form unless they say otherwise. H was searched throughout one sphere, of radius 3.5 Å about an O, so its forms lie at different places. At +1 it's a hydroxyl. At −1 it was searched as H⁻ on metal, and separately as a hydroxyl beside two electrons that metals trap within 4.2 Å of the H, and a level takes the lower of those in each method unless it says otherwise. That second search mostly began by drawing two metals together as the O between them made way. It had no learned potential, hops or settling, so how fast its form arises is unknown, and charge 0 wasn't started from it. A formation energy has the Fermi level at the conduction edge, counts O from ½O₂ and H from ½H₂ at rest, and has Kumagai and Oba's correction for a charge's images. A level (q/q′) is the Fermi level at which those charges tie. Levels are counted from the same method's conduction edge in the perfect cell, with its atoms at rest, so a negative one is in the gap and a positive one in the band. A site that has no such form, as one that traps nothing, has no value. Two sites of a cell that give the same values, as where they lead to one form, count once. The methods share their sites, so they can agree on a difference that is only the sites' scatter, and the margin is only about one standard error of a difference. From each method's conduction edge, 29 levels lay on average 0.57 eV higher in r²SCAN than in the RPA with G₀W₀'s edge, and 0.40 higher in HSE06 (19 and 14% of G₀W₀'s gap). DD-PBE0's and HISS's differed from the RPA's by 2 and 5% of it (root mean squares), though their gaps are 17% wider. In a larger sample r²SCAN's offset from the RPA was about 60% greater in Ga₂O₃ than in In-rich films, and HSE06's 35% (from seven and eight levels), so both probably understate a fall in levels with Ga. Shallow forms may ionise in a larger cell, and are commonest in films with little Ga. We found no measured thermodynamic level or formation energy of this defect in an amorphous film, so those and their trends with composition are unchecked. r²SCAN and HSE06 make H a shallow donor in crystalline ZnO, In₂O₃ and β-Ga₂O₃, as H or muonium is observed to be, while DD-PBE0 and HISS put its (+1/−1) level 0.3 eV under β-Ga₂O₃'s conduction edge. In dense amorphous InGaZnO₄ each method makes the lowest H⁺ stabler than the lowest H⁻ up to the conduction edge, in all eight cells, and in HSE06 no neutral atom was stable at any of 58 sites, as measured carriers and muons imply. A hydroxyl beside two trapped electrons, which was searched after that check, is stabler than the cell's lowest H⁺ at the edge in one of them in DD-PBE0 and HISS, and in none in r²SCAN or HSE06. With no bar set, H⁻'s filled level there (at the 50 or so sites where it stood out from the valence band) was on average 27% shallower in HSE06 than a measured state that grows with H but may be OH's, and 3 to 6% deeper in HISS and DD-PBE0. Five of hydrogen's harmonic wavenumbers in crystalline ZnO and In₂O₃ were 5.3% from measured ones in r²SCAN (root mean square, with the stretches' anharmonicity taken out), which just misses our bar of 5%. HSE06's gap of amorphous InGaZnO₄ is 21% under measured ones, and DD-PBE0's and HISS's are 8 to 9% over."], "members": [{"member": "cooled at 3 K/ps", "note": "Over 31 of 32 sites, with a standard error of about 0.03. At 12 of those 31 sites it rests on a form that is shallow in r²SCAN, with a filled level over the conduction edge or within 0.3 eV of it, and half or more of such forms ionised in a larger cell.", "r²SCAN": 0.93, "HSE06": 0.75, "DD-PBE0": 0.36, "HISS": 0.43, "HSE06, relaxed": 0.71}, {"member": "cooled at 10 K/ps", "note": "Over 62 of 64 sites, with a standard error of about 0.03. At 23 of those 62 sites it rests on a form that is shallow in r²SCAN, with a filled level over the conduction edge or within 0.3 eV of it, and half or more of such forms ionised in a larger cell.", "r²SCAN": 0.88, "HSE06": 0.7, "DD-PBE0": 0.31, "HISS": 0.4, "HSE06, relaxed": 0.66}, {"member": "cooled at 270 K/ps", "note": "Over 29 of 32 sites, with a standard error of about 0.04. At 11 of those 29 sites it rests on a form that is shallow in r²SCAN, with a filled level over the conduction edge or within 0.3 eV of it, and half or more of such forms ionised in a larger cell.", "r²SCAN": 0.75, "HSE06": 0.55, "DD-PBE0": 0.15, "HISS": 0.24, "HSE06, relaxed": 0.52}], "agreement": {"margin": 0.06, "all methods": {"on_each_member's_sign": {"agree": 3, "disagree": 0}, "on_each_pair's_order": {"agree": 2, "disagree": 0, "too_close_to_tell": 1}}, "HSE06 against r²SCAN": {"on_each_member's_sign": {"agree": 3, "disagree": 0}, "on_each_pair's_order": {"agree": 2, "disagree": 0, "too_close_to_tell": 1}, "mean_difference": -0.187, "mean_absolute_difference_as_percent_of_the_mean_size": 21.9, "mean_absolute_difference_in_changes_between_members_as_percent_of_their_mean_size": 11.1}, "DD-PBE0 against r²SCAN": {"on_each_member's_sign": {"agree": 3, "disagree": 0}, "on_each_pair's_order": {"agree": 2, "disagree": 0, "too_close_to_tell": 1}, "mean_difference": -0.58, "mean_absolute_difference_as_percent_of_the_mean_size": 68.0, "mean_absolute_difference_in_changes_between_members_as_percent_of_their_mean_size": 16.7}, "HISS against r²SCAN": {"on_each_member's_sign": {"agree": 3, "disagree": 0}, "on_each_pair's_order": {"agree": 2, "disagree": 0, "too_close_to_tell": 1}, "mean_difference": -0.497, "mean_absolute_difference_as_percent_of_the_mean_size": 58.2, "mean_absolute_difference_in_changes_between_members_as_percent_of_their_mean_size": 16.7}, "HSE06, relaxed against r²SCAN": {"on_each_member's_sign": {"agree": 3, "disagree": 0}, "on_each_pair's_order": {"agree": 2, "disagree": 0, "too_close_to_tell": 1}, "mean_difference": -0.223, "mean_absolute_difference_as_percent_of_the_mean_size": 26.2, "mean_absolute_difference_in_changes_between_members_as_percent_of_their_mean_size": 5.6}}}, {"quantity": "the mean over sites of the formation energy at charge +1, in eV", "methods_and_checks": ["Plane-wave PAW DFT, in periodic amorphous cells of about 72 metal atoms that a learned potential quenched and r²SCAN relaxed. r²SCAN found the structures, and the hybrids are single points there. DD-PBE0 has 1/ε∞ of exact exchange, and HISS is a double range-separated hybrid. \"HSE06, relaxed\" is no single point, but has each structure converged again in HSE06. At each charge DFT relaxed starting structures about the site, and for a full shell that stayed there a learned potential proposed more. The lowest form at the site was taken, which needn't be the lowest in the cell. Where hops were searched, it then settled, step by step, into any lower minimum that it reaches with its electrons kept, either over less than 0.2 eV or, if that minimum is no hop away, by a way no higher than its lowest hop. Values are for the settled form unless they say otherwise. H was searched throughout one sphere, of radius 3.5 Å about an O, so its forms lie at different places. At +1 it's a hydroxyl. At −1 it was searched as H⁻ on metal, and separately as a hydroxyl beside two electrons that metals trap within 4.2 Å of the H, and a level takes the lower of those in each method unless it says otherwise. That second search mostly began by drawing two metals together as the O between them made way. It had no learned potential, hops or settling, so how fast its form arises is unknown, and charge 0 wasn't started from it. A formation energy has the Fermi level at the conduction edge, counts O from ½O₂ and H from ½H₂ at rest, and has Kumagai and Oba's correction for a charge's images. A level (q/q′) is the Fermi level at which those charges tie. Levels are counted from the same method's conduction edge in the perfect cell, with its atoms at rest, so a negative one is in the gap and a positive one in the band. A site that has no such form, as one that traps nothing, has no value. Two sites of a cell that give the same values, as where they lead to one form, count once. The methods share their sites, so they can agree on a difference that is only the sites' scatter, and the margin is only about one standard error of a difference. From each method's conduction edge, 29 levels lay on average 0.57 eV higher in r²SCAN than in the RPA with G₀W₀'s edge, and 0.40 higher in HSE06 (19 and 14% of G₀W₀'s gap). DD-PBE0's and HISS's differed from the RPA's by 2 and 5% of it (root mean squares), though their gaps are 17% wider. In a larger sample r²SCAN's offset from the RPA was about 60% greater in Ga₂O₃ than in In-rich films, and HSE06's 35% (from seven and eight levels), so both probably understate a fall in levels with Ga. Shallow forms may ionise in a larger cell, and are commonest in films with little Ga. We found no measured thermodynamic level or formation energy of this defect in an amorphous film, so those and their trends with composition are unchecked. r²SCAN and HSE06 make H a shallow donor in crystalline ZnO, In₂O₃ and β-Ga₂O₃, as H or muonium is observed to be, while DD-PBE0 and HISS put its (+1/−1) level 0.3 eV under β-Ga₂O₃'s conduction edge. In dense amorphous InGaZnO₄ each method makes the lowest H⁺ stabler than the lowest H⁻ up to the conduction edge, in all eight cells, and in HSE06 no neutral atom was stable at any of 58 sites, as measured carriers and muons imply. A hydroxyl beside two trapped electrons, which was searched after that check, is stabler than the cell's lowest H⁺ at the edge in one of them in DD-PBE0 and HISS, and in none in r²SCAN or HSE06. With no bar set, H⁻'s filled level there (at the 50 or so sites where it stood out from the valence band) was on average 27% shallower in HSE06 than a measured state that grows with H but may be OH's, and 3 to 6% deeper in HISS and DD-PBE0. Five of hydrogen's harmonic wavenumbers in crystalline ZnO and In₂O₃ were 5.3% from measured ones in r²SCAN (root mean square, with the stretches' anharmonicity taken out), which just misses our bar of 5%. HSE06's gap of amorphous InGaZnO₄ is 21% under measured ones, and DD-PBE0's and HISS's are 8 to 9% over."], "members": [{"member": "cooled at 3 K/ps", "note": "Over 30 of 32 sites, with a standard error of about 0.04.", "r²SCAN": -0.89, "HSE06": -0.71, "DD-PBE0": -0.32, "HISS": -0.38, "HSE06, relaxed": -0.67}, {"member": "cooled at 10 K/ps", "note": "Over 60 of 64 sites, with a standard error of about 0.03.", "r²SCAN": -0.93, "HSE06": -0.75, "DD-PBE0": -0.36, "HISS": -0.43, "HSE06, relaxed": -0.71}, {"member": "cooled at 270 K/ps", "note": "Over 32 of 32 sites, with a standard error of about 0.05.", "r²SCAN": -0.95, "HSE06": -0.77, "DD-PBE0": -0.37, "HISS": -0.44, "HSE06, relaxed": -0.74}], "agreement": {"margin": 0.06, "all methods": {"on_each_member's_sign": {"agree": 3, "disagree": 0}, "on_each_pair's_order": {"agree": 0, "disagree": 0, "too_close_to_tell": 3}}, "HSE06 against r²SCAN": {"on_each_member's_sign": {"agree": 3, "disagree": 0}, "on_each_pair's_order": {"agree": 0, "disagree": 0, "too_close_to_tell": 3}, "mean_difference": 0.18, "mean_absolute_difference_as_percent_of_the_mean_size": 19.5, "mean_absolute_difference_in_changes_between_members_as_percent_of_their_mean_size": null}, "DD-PBE0 against r²SCAN": {"on_each_member's_sign": {"agree": 3, "disagree": 0}, "on_each_pair's_order": {"agree": 0, "disagree": 0, "too_close_to_tell": 3}, "mean_difference": 0.573, "mean_absolute_difference_as_percent_of_the_mean_size": 62.1, "mean_absolute_difference_in_changes_between_members_as_percent_of_their_mean_size": null}, "HISS against r²SCAN": {"on_each_member's_sign": {"agree": 3, "disagree": 0}, "on_each_pair's_order": {"agree": 0, "disagree": 0, "too_close_to_tell": 3}, "mean_difference": 0.507, "mean_absolute_difference_as_percent_of_the_mean_size": 54.9, "mean_absolute_difference_in_changes_between_members_as_percent_of_their_mean_size": null}, "HSE06, relaxed against r²SCAN": {"on_each_member's_sign": {"agree": 3, "disagree": 0}, "on_each_pair's_order": {"agree": 0, "disagree": 0, "too_close_to_tell": 3}, "mean_difference": 0.217, "mean_absolute_difference_as_percent_of_the_mean_size": 23.5, "mean_absolute_difference_in_changes_between_members_as_percent_of_their_mean_size": null}}}, {"quantity": "the mean over sites of the formation energy at charge −1, in eV", "methods_and_checks": ["Plane-wave PAW DFT, in periodic amorphous cells of about 72 metal atoms that a learned potential quenched and r²SCAN relaxed. r²SCAN found the structures, and the hybrids are single points there. DD-PBE0 has 1/ε∞ of exact exchange, and HISS is a double range-separated hybrid. \"HSE06, relaxed\" is no single point, but has each structure converged again in HSE06. At each charge DFT relaxed starting structures about the site, and for a full shell that stayed there a learned potential proposed more. The lowest form at the site was taken, which needn't be the lowest in the cell. Where hops were searched, it then settled, step by step, into any lower minimum that it reaches with its electrons kept, either over less than 0.2 eV or, if that minimum is no hop away, by a way no higher than its lowest hop. Values are for the settled form unless they say otherwise. H was searched throughout one sphere, of radius 3.5 Å about an O, so its forms lie at different places. At +1 it's a hydroxyl. At −1 it was searched as H⁻ on metal, and separately as a hydroxyl beside two electrons that metals trap within 4.2 Å of the H, and a level takes the lower of those in each method unless it says otherwise. That second search mostly began by drawing two metals together as the O between them made way. It had no learned potential, hops or settling, so how fast its form arises is unknown, and charge 0 wasn't started from it. A formation energy has the Fermi level at the conduction edge, counts O from ½O₂ and H from ½H₂ at rest, and has Kumagai and Oba's correction for a charge's images. A level (q/q′) is the Fermi level at which those charges tie. Levels are counted from the same method's conduction edge in the perfect cell, with its atoms at rest, so a negative one is in the gap and a positive one in the band. A site that has no such form, as one that traps nothing, has no value. Two sites of a cell that give the same values, as where they lead to one form, count once. The methods share their sites, so they can agree on a difference that is only the sites' scatter, and the margin is only about one standard error of a difference. From each method's conduction edge, 29 levels lay on average 0.57 eV higher in r²SCAN than in the RPA with G₀W₀'s edge, and 0.40 higher in HSE06 (19 and 14% of G₀W₀'s gap). DD-PBE0's and HISS's differed from the RPA's by 2 and 5% of it (root mean squares), though their gaps are 17% wider. In a larger sample r²SCAN's offset from the RPA was about 60% greater in Ga₂O₃ than in In-rich films, and HSE06's 35% (from seven and eight levels), so both probably understate a fall in levels with Ga. Shallow forms may ionise in a larger cell, and are commonest in films with little Ga. We found no measured thermodynamic level or formation energy of this defect in an amorphous film, so those and their trends with composition are unchecked. r²SCAN and HSE06 make H a shallow donor in crystalline ZnO, In₂O₃ and β-Ga₂O₃, as H or muonium is observed to be, while DD-PBE0 and HISS put its (+1/−1) level 0.3 eV under β-Ga₂O₃'s conduction edge. In dense amorphous InGaZnO₄ each method makes the lowest H⁺ stabler than the lowest H⁻ up to the conduction edge, in all eight cells, and in HSE06 no neutral atom was stable at any of 58 sites, as measured carriers and muons imply. A hydroxyl beside two trapped electrons, which was searched after that check, is stabler than the cell's lowest H⁺ at the edge in one of them in DD-PBE0 and HISS, and in none in r²SCAN or HSE06. With no bar set, H⁻'s filled level there (at the 50 or so sites where it stood out from the valence band) was on average 27% shallower in HSE06 than a measured state that grows with H but may be OH's, and 3 to 6% deeper in HISS and DD-PBE0. Five of hydrogen's harmonic wavenumbers in crystalline ZnO and In₂O₃ were 5.3% from measured ones in r²SCAN (root mean square, with the stretches' anharmonicity taken out), which just misses our bar of 5%. HSE06's gap of amorphous InGaZnO₄ is 21% under measured ones, and DD-PBE0's and HISS's are 8 to 9% over."], "members": [{"member": "cooled at 3 K/ps", "note": "Over 31 of 32 sites, with a standard error of about 0.05. At 12 of those 31 sites it rests on a form that is shallow in r²SCAN, with a filled level over the conduction edge or within 0.3 eV of it, and half or more of such forms ionised in a larger cell.", "r²SCAN": 0.98, "HSE06": 0.78, "DD-PBE0": 0.4, "HISS": 0.49, "HSE06, relaxed": 0.74}, {"member": "cooled at 10 K/ps", "note": "Over 61 of 64 sites, with a standard error of about 0.05. At 23 of those 61 sites it rests on a form that is shallow in r²SCAN, with a filled level over the conduction edge or within 0.3 eV of it, and half or more of such forms ionised in a larger cell.", "r²SCAN": 0.82, "HSE06": 0.62, "DD-PBE0": 0.23, "HISS": 0.36, "HSE06, relaxed": 0.58}, {"member": "cooled at 270 K/ps", "note": "Over 30 of 32 sites, with a standard error of about 0.08. At 11 of those 30 sites it rests on a form that is shallow in r²SCAN, with a filled level over the conduction edge or within 0.3 eV of it, and half or more of such forms ionised in a larger cell.", "r²SCAN": 0.57, "HSE06": 0.37, "DD-PBE0": -0.03, "HISS": 0.1, "HSE06, relaxed": 0.32}], "agreement": {"margin": 0.11, "all methods": {"on_each_member's_sign": {"agree": 2, "disagree": 0, "too_close_to_tell": 1}, "on_each_pair's_order": {"agree": 3, "disagree": 0}}, "HSE06 against r²SCAN": {"on_each_member's_sign": {"agree": 3, "disagree": 0}, "on_each_pair's_order": {"agree": 3, "disagree": 0}, "mean_difference": -0.2, "mean_absolute_difference_as_percent_of_the_mean_size": 25.3, "mean_absolute_difference_in_changes_between_members_as_percent_of_their_mean_size": 0.0}, "DD-PBE0 against r²SCAN": {"on_each_member's_sign": {"agree": 2, "disagree": 0, "too_close_to_tell": 1}, "on_each_pair's_order": {"agree": 3, "disagree": 0}, "mean_difference": -0.59, "mean_absolute_difference_as_percent_of_the_mean_size": 74.7, "mean_absolute_difference_in_changes_between_members_as_percent_of_their_mean_size": 4.9}, "HISS against r²SCAN": {"on_each_member's_sign": {"agree": 2, "disagree": 0, "too_close_to_tell": 1}, "on_each_pair's_order": {"agree": 3, "disagree": 0}, "mean_difference": -0.473, "mean_absolute_difference_as_percent_of_the_mean_size": 59.9, "mean_absolute_difference_in_changes_between_members_as_percent_of_their_mean_size": 7.3}, "HSE06, relaxed against r²SCAN": {"on_each_member's_sign": {"agree": 3, "disagree": 0}, "on_each_pair's_order": {"agree": 3, "disagree": 0}, "mean_difference": -0.243, "mean_absolute_difference_as_percent_of_the_mean_size": 30.8, "mean_absolute_difference_in_changes_between_members_as_percent_of_their_mean_size": 2.4}}}, {"quantity": "the mean over sites of the highest filled Kohn–Sham level with over 8% on H, where that is near or over the valence edge, at charge −1, from the conduction edge, in eV", "methods_and_checks": ["Plane-wave PAW DFT, in periodic amorphous cells of about 72 metal atoms that a learned potential quenched and r²SCAN relaxed. r²SCAN found the structures, and the hybrids are single points there. DD-PBE0 has 1/ε∞ of exact exchange, and HISS is a double range-separated hybrid. \"HSE06, relaxed\" is no single point, but has each structure converged again in HSE06. At each charge DFT relaxed starting structures about the site, and for a full shell that stayed there a learned potential proposed more. The lowest form at the site was taken, which needn't be the lowest in the cell. Where hops were searched, it then settled, step by step, into any lower minimum that it reaches with its electrons kept, either over less than 0.2 eV or, if that minimum is no hop away, by a way no higher than its lowest hop. Values are for the settled form unless they say otherwise. H was searched throughout one sphere, of radius 3.5 Å about an O, so its forms lie at different places. At +1 it's a hydroxyl. At −1 it was searched as H⁻ on metal, and separately as a hydroxyl beside two electrons that metals trap within 4.2 Å of the H, and a level takes the lower of those in each method unless it says otherwise. That second search mostly began by drawing two metals together as the O between them made way. It had no learned potential, hops or settling, so how fast its form arises is unknown, and charge 0 wasn't started from it. A formation energy has the Fermi level at the conduction edge, counts O from ½O₂ and H from ½H₂ at rest, and has Kumagai and Oba's correction for a charge's images. A level (q/q′) is the Fermi level at which those charges tie. Levels are counted from the same method's conduction edge in the perfect cell, with its atoms at rest, so a negative one is in the gap and a positive one in the band. A site that has no such form, as one that traps nothing, has no value. Two sites of a cell that give the same values, as where they lead to one form, count once. The methods share their sites, so they can agree on a difference that is only the sites' scatter, and the margin is only about one standard error of a difference. From each method's conduction edge, 29 levels lay on average 0.57 eV higher in r²SCAN than in the RPA with G₀W₀'s edge, and 0.40 higher in HSE06 (19 and 14% of G₀W₀'s gap). DD-PBE0's and HISS's differed from the RPA's by 2 and 5% of it (root mean squares), though their gaps are 17% wider. In a larger sample r²SCAN's offset from the RPA was about 60% greater in Ga₂O₃ than in In-rich films, and HSE06's 35% (from seven and eight levels), so both probably understate a fall in levels with Ga. Shallow forms may ionise in a larger cell, and are commonest in films with little Ga. We found no measured thermodynamic level or formation energy of this defect in an amorphous film, so those and their trends with composition are unchecked. r²SCAN and HSE06 make H a shallow donor in crystalline ZnO, In₂O₃ and β-Ga₂O₃, as H or muonium is observed to be, while DD-PBE0 and HISS put its (+1/−1) level 0.3 eV under β-Ga₂O₃'s conduction edge. In dense amorphous InGaZnO₄ each method makes the lowest H⁺ stabler than the lowest H⁻ up to the conduction edge, in all eight cells, and in HSE06 no neutral atom was stable at any of 58 sites, as measured carriers and muons imply. A hydroxyl beside two trapped electrons, which was searched after that check, is stabler than the cell's lowest H⁺ at the edge in one of them in DD-PBE0 and HISS, and in none in r²SCAN or HSE06. With no bar set, H⁻'s filled level there (at the 50 or so sites where it stood out from the valence band) was on average 27% shallower in HSE06 than a measured state that grows with H but may be OH's, and 3 to 6% deeper in HISS and DD-PBE0. Five of hydrogen's harmonic wavenumbers in crystalline ZnO and In₂O₃ were 5.3% from measured ones in r²SCAN (root mean square, with the stretches' anharmonicity taken out), which just misses our bar of 5%. HSE06's gap of amorphous InGaZnO₄ is 21% under measured ones, and DD-PBE0's and HISS's are 8 to 9% over."], "members": [{"member": "cooled at 3 K/ps", "note": "Over 25 of 32 sites, with a standard error of about 0.04. It leaves out any site whose level is buried in the valence band in one of these methods, and so may be too shallow.", "r²SCAN": -1.01, "HSE06": -1.94, "DD-PBE0": -2.85, "HISS": -2.74, "HSE06, relaxed": -1.99}, {"member": "cooled at 10 K/ps", "note": "Over 50 of 64 sites, with a standard error of about 0.03. It leaves out any site whose level is buried in the valence band in one of these methods, and so may be too shallow.", "HSE06": -2.05, "DD-PBE0": -2.98, "HISS": -2.87, "HSE06, relaxed": -2.1}, {"member": "cooled at 270 K/ps", "note": "Over 22 of 32 sites, with a standard error of about 0.05. It leaves out any site whose level is buried in the valence band in one of these methods, and so may be too shallow.", "HSE06": -2.01, "DD-PBE0": -2.96, "HISS": -2.82, "HSE06, relaxed": -2.06}], "agreement": {"margin": 0.07, "all methods": {"on_each_member's_sign": {"agree": 3, "disagree": 0}, "on_each_pair's_order": {"agree": 1, "disagree": 0, "too_close_to_tell": 2}}, "DD-PBE0 against HSE06": {"on_each_member's_sign": {"agree": 3, "disagree": 0}, "on_each_pair's_order": {"agree": 1, "disagree": 0, "too_close_to_tell": 2}, "mean_difference": -0.93, "mean_absolute_difference_as_percent_of_the_mean_size": 46.5, "mean_absolute_difference_in_changes_between_members_as_percent_of_their_mean_size": 36.4}, "HISS against HSE06": {"on_each_member's_sign": {"agree": 3, "disagree": 0}, "on_each_pair's_order": {"agree": 1, "disagree": 0, "too_close_to_tell": 2}, "mean_difference": -0.81, "mean_absolute_difference_as_percent_of_the_mean_size": 40.5, "mean_absolute_difference_in_changes_between_members_as_percent_of_their_mean_size": 18.2}, "HSE06, relaxed against HSE06": {"on_each_member's_sign": {"agree": 3, "disagree": 0}, "on_each_pair's_order": {"agree": 1, "disagree": 0, "too_close_to_tell": 2}, "mean_difference": -0.05, "mean_absolute_difference_as_percent_of_the_mean_size": 2.5, "mean_absolute_difference_in_changes_between_members_as_percent_of_their_mean_size": 0.0}}}, {"quantity": "the mean over sites of the trapped electrons' Kohn–Sham level, where it's the highest filled one, at charge −1, from the conduction edge, in eV", "methods_and_checks": ["Plane-wave PAW DFT, in periodic amorphous cells of about 72 metal atoms that a learned potential quenched and r²SCAN relaxed. r²SCAN found the structures, and the hybrids are single points there. DD-PBE0 has 1/ε∞ of exact exchange, and HISS is a double range-separated hybrid. \"HSE06, relaxed\" is no single point, but has each structure converged again in HSE06. At each charge DFT relaxed starting structures about the site, and for a full shell that stayed there a learned potential proposed more. The lowest form at the site was taken, which needn't be the lowest in the cell. Where hops were searched, it then settled, step by step, into any lower minimum that it reaches with its electrons kept, either over less than 0.2 eV or, if that minimum is no hop away, by a way no higher than its lowest hop. Values are for the settled form unless they say otherwise. H was searched throughout one sphere, of radius 3.5 Å about an O, so its forms lie at different places. At +1 it's a hydroxyl. At −1 it was searched as H⁻ on metal, and separately as a hydroxyl beside two electrons that metals trap within 4.2 Å of the H, and a level takes the lower of those in each method unless it says otherwise. That second search mostly began by drawing two metals together as the O between them made way. It had no learned potential, hops or settling, so how fast its form arises is unknown, and charge 0 wasn't started from it. A formation energy has the Fermi level at the conduction edge, counts O from ½O₂ and H from ½H₂ at rest, and has Kumagai and Oba's correction for a charge's images. A level (q/q′) is the Fermi level at which those charges tie. Levels are counted from the same method's conduction edge in the perfect cell, with its atoms at rest, so a negative one is in the gap and a positive one in the band. A site that has no such form, as one that traps nothing, has no value. Two sites of a cell that give the same values, as where they lead to one form, count once. The methods share their sites, so they can agree on a difference that is only the sites' scatter, and the margin is only about one standard error of a difference. From each method's conduction edge, 29 levels lay on average 0.57 eV higher in r²SCAN than in the RPA with G₀W₀'s edge, and 0.40 higher in HSE06 (19 and 14% of G₀W₀'s gap). DD-PBE0's and HISS's differed from the RPA's by 2 and 5% of it (root mean squares), though their gaps are 17% wider. In a larger sample r²SCAN's offset from the RPA was about 60% greater in Ga₂O₃ than in In-rich films, and HSE06's 35% (from seven and eight levels), so both probably understate a fall in levels with Ga. Shallow forms may ionise in a larger cell, and are commonest in films with little Ga. We found no measured thermodynamic level or formation energy of this defect in an amorphous film, so those and their trends with composition are unchecked. r²SCAN and HSE06 make H a shallow donor in crystalline ZnO, In₂O₃ and β-Ga₂O₃, as H or muonium is observed to be, while DD-PBE0 and HISS put its (+1/−1) level 0.3 eV under β-Ga₂O₃'s conduction edge. In dense amorphous InGaZnO₄ each method makes the lowest H⁺ stabler than the lowest H⁻ up to the conduction edge, in all eight cells, and in HSE06 no neutral atom was stable at any of 58 sites, as measured carriers and muons imply. A hydroxyl beside two trapped electrons, which was searched after that check, is stabler than the cell's lowest H⁺ at the edge in one of them in DD-PBE0 and HISS, and in none in r²SCAN or HSE06. With no bar set, H⁻'s filled level there (at the 50 or so sites where it stood out from the valence band) was on average 27% shallower in HSE06 than a measured state that grows with H but may be OH's, and 3 to 6% deeper in HISS and DD-PBE0. Five of hydrogen's harmonic wavenumbers in crystalline ZnO and In₂O₃ were 5.3% from measured ones in r²SCAN (root mean square, with the stretches' anharmonicity taken out), which just misses our bar of 5%. HSE06's gap of amorphous InGaZnO₄ is 21% under measured ones, and DD-PBE0's and HISS's are 8 to 9% over."], "members": [{"member": "cooled at 3 K/ps", "note": "Over 31 of 32 sites, with a standard error of about 0.08. It leaves out any site whose level is buried in the valence band in one of these methods, and so may be too shallow. At 15 of those 31 sites it rests on a form that is shallow in r²SCAN, with a filled level over the conduction edge or within 0.3 eV of it, and half or more of such forms ionised in a larger cell.", "r²SCAN": -0.34, "HSE06": -0.91, "DD-PBE0": -1.74, "HISS": -1.4, "HSE06, relaxed": -1.03}, {"member": "cooled at 10 K/ps", "note": "Over 59 of 64 sites, with a standard error of about 0.06. It leaves out any site whose level is buried in the valence band in one of these methods, and so may be too shallow. At 25 of those 59 sites it rests on a form that is shallow in r²SCAN, with a filled level over the conduction edge or within 0.3 eV of it, and half or more of such forms ionised in a larger cell.", "r²SCAN": -0.37, "HSE06": -0.94, "DD-PBE0": -1.77, "HISS": -1.42, "HSE06, relaxed": -1.06}, {"member": "cooled at 270 K/ps", "note": "Over 30 of 32 sites, with a standard error of about 0.08. It leaves out any site whose level is buried in the valence band in one of these methods, and so may be too shallow. At 14 of those 30 sites it rests on a form that is shallow in r²SCAN, with a filled level over the conduction edge or within 0.3 eV of it, and half or more of such forms ionised in a larger cell.", "r²SCAN": -0.38, "HSE06": -0.96, "DD-PBE0": -1.81, "HISS": -1.44, "HSE06, relaxed": -1.08}], "agreement": {"margin": 0.11, "all methods": {"on_each_member's_sign": {"agree": 3, "disagree": 0}, "on_each_pair's_order": {"agree": 0, "disagree": 0, "too_close_to_tell": 3}}, "HSE06 against r²SCAN": {"on_each_member's_sign": {"agree": 3, "disagree": 0}, "on_each_pair's_order": {"agree": 0, "disagree": 0, "too_close_to_tell": 3}, "mean_difference": -0.573, "mean_absolute_difference_as_percent_of_the_mean_size": 157.8, "mean_absolute_difference_in_changes_between_members_as_percent_of_their_mean_size": null}, "DD-PBE0 against r²SCAN": {"on_each_member's_sign": {"agree": 3, "disagree": 0}, "on_each_pair's_order": {"agree": 0, "disagree": 0, "too_close_to_tell": 3}, "mean_difference": -1.41, "mean_absolute_difference_as_percent_of_the_mean_size": 388.1, "mean_absolute_difference_in_changes_between_members_as_percent_of_their_mean_size": null}, "HISS against r²SCAN": {"on_each_member's_sign": {"agree": 3, "disagree": 0}, "on_each_pair's_order": {"agree": 0, "disagree": 0, "too_close_to_tell": 3}, "mean_difference": -1.06, "mean_absolute_difference_as_percent_of_the_mean_size": 290.8, "mean_absolute_difference_in_changes_between_members_as_percent_of_their_mean_size": null}, "HSE06, relaxed against r²SCAN": {"on_each_member's_sign": {"agree": 3, "disagree": 0}, "on_each_pair's_order": {"agree": 0, "disagree": 0, "too_close_to_tell": 3}, "mean_difference": -0.693, "mean_absolute_difference_as_percent_of_the_mean_size": 190.8, "mean_absolute_difference_in_changes_between_members_as_percent_of_their_mean_size": null}}}, {"quantity": "the mean over sites of the level (+1/−1) from the conduction edge with H⁻ alone at −1, in eV", "methods_and_checks": ["Plane-wave PAW DFT, in periodic amorphous cells of about 72 metal atoms that a learned potential quenched and r²SCAN relaxed. r²SCAN found the structures, and the hybrids are single points there. DD-PBE0 has 1/ε∞ of exact exchange, and HISS is a double range-separated hybrid. \"HSE06, relaxed\" is no single point, but has each structure converged again in HSE06. At each charge DFT relaxed starting structures about the site, and for a full shell that stayed there a learned potential proposed more. The lowest form at the site was taken, which needn't be the lowest in the cell. Where hops were searched, it then settled, step by step, into any lower minimum that it reaches with its electrons kept, either over less than 0.2 eV or, if that minimum is no hop away, by a way no higher than its lowest hop. Values are for the settled form unless they say otherwise. H was searched throughout one sphere, of radius 3.5 Å about an O, so its forms lie at different places. At +1 it's a hydroxyl. At −1 it was searched as H⁻ on metal, and separately as a hydroxyl beside two electrons that metals trap within 4.2 Å of the H, and a level takes the lower of those in each method unless it says otherwise. That second search mostly began by drawing two metals together as the O between them made way. It had no learned potential, hops or settling, so how fast its form arises is unknown, and charge 0 wasn't started from it. A formation energy has the Fermi level at the conduction edge, counts O from ½O₂ and H from ½H₂ at rest, and has Kumagai and Oba's correction for a charge's images. A level (q/q′) is the Fermi level at which those charges tie. Levels are counted from the same method's conduction edge in the perfect cell, with its atoms at rest, so a negative one is in the gap and a positive one in the band. A site that has no such form, as one that traps nothing, has no value. Two sites of a cell that give the same values, as where they lead to one form, count once. The methods share their sites, so they can agree on a difference that is only the sites' scatter, and the margin is only about one standard error of a difference. From each method's conduction edge, 29 levels lay on average 0.57 eV higher in r²SCAN than in the RPA with G₀W₀'s edge, and 0.40 higher in HSE06 (19 and 14% of G₀W₀'s gap). DD-PBE0's and HISS's differed from the RPA's by 2 and 5% of it (root mean squares), though their gaps are 17% wider. In a larger sample r²SCAN's offset from the RPA was about 60% greater in Ga₂O₃ than in In-rich films, and HSE06's 35% (from seven and eight levels), so both probably understate a fall in levels with Ga. Shallow forms may ionise in a larger cell, and are commonest in films with little Ga. We found no measured thermodynamic level or formation energy of this defect in an amorphous film, so those and their trends with composition are unchecked. r²SCAN and HSE06 make H a shallow donor in crystalline ZnO, In₂O₃ and β-Ga₂O₃, as H or muonium is observed to be, while DD-PBE0 and HISS put its (+1/−1) level 0.3 eV under β-Ga₂O₃'s conduction edge. In dense amorphous InGaZnO₄ each method makes the lowest H⁺ stabler than the lowest H⁻ up to the conduction edge, in all eight cells, and in HSE06 no neutral atom was stable at any of 58 sites, as measured carriers and muons imply. A hydroxyl beside two trapped electrons, which was searched after that check, is stabler than the cell's lowest H⁺ at the edge in one of them in DD-PBE0 and HISS, and in none in r²SCAN or HSE06. With no bar set, H⁻'s filled level there (at the 50 or so sites where it stood out from the valence band) was on average 27% shallower in HSE06 than a measured state that grows with H but may be OH's, and 3 to 6% deeper in HISS and DD-PBE0. Five of hydrogen's harmonic wavenumbers in crystalline ZnO and In₂O₃ were 5.3% from measured ones in r²SCAN (root mean square, with the stretches' anharmonicity taken out), which just misses our bar of 5%. HSE06's gap of amorphous InGaZnO₄ is 21% under measured ones, and DD-PBE0's and HISS's are 8 to 9% over."], "members": [{"member": "cooled at 3 K/ps", "note": "Over 32 of 32 sites, with a standard error of about 0.03.", "r²SCAN": 1.11, "HSE06": 0.95, "DD-PBE0": 0.55, "HISS": 0.59, "HSE06, relaxed": 0.91}, {"member": "cooled at 10 K/ps", "note": "Over 61 of 64 sites, with a standard error of about 0.02.", "r²SCAN": 1.07, "HSE06": 0.92, "DD-PBE0": 0.52, "HISS": 0.58, "HSE06, relaxed": 0.88}, {"member": "cooled at 270 K/ps", "note": "Over 31 of 32 sites, with a standard error of about 0.04.", "r²SCAN": 0.99, "HSE06": 0.83, "DD-PBE0": 0.42, "HISS": 0.5, "HSE06, relaxed": 0.8}], "agreement": {"margin": 0.05, "all methods": {"on_each_member's_sign": {"agree": 3, "disagree": 0}, "on_each_pair's_order": {"agree": 2, "disagree": 0, "too_close_to_tell": 1}}, "HSE06 against r²SCAN": {"on_each_member's_sign": {"agree": 3, "disagree": 0}, "on_each_pair's_order": {"agree": 2, "disagree": 0, "too_close_to_tell": 1}, "mean_difference": -0.157, "mean_absolute_difference_as_percent_of_the_mean_size": 14.8, "mean_absolute_difference_in_changes_between_members_as_percent_of_their_mean_size": 8.3}, "DD-PBE0 against r²SCAN": {"on_each_member's_sign": {"agree": 3, "disagree": 0}, "on_each_pair's_order": {"agree": 2, "disagree": 0, "too_close_to_tell": 1}, "mean_difference": -0.56, "mean_absolute_difference_as_percent_of_the_mean_size": 53.0, "mean_absolute_difference_in_changes_between_members_as_percent_of_their_mean_size": 16.7}, "HISS against r²SCAN": {"on_each_member's_sign": {"agree": 3, "disagree": 0}, "on_each_pair's_order": {"agree": 2, "disagree": 0, "too_close_to_tell": 1}, "mean_difference": -0.5, "mean_absolute_difference_as_percent_of_the_mean_size": 47.3, "mean_absolute_difference_in_changes_between_members_as_percent_of_their_mean_size": 25.0}, "HSE06, relaxed against r²SCAN": {"on_each_member's_sign": {"agree": 3, "disagree": 0}, "on_each_pair's_order": {"agree": 2, "disagree": 0, "too_close_to_tell": 1}, "mean_difference": -0.193, "mean_absolute_difference_as_percent_of_the_mean_size": 18.3, "mean_absolute_difference_in_changes_between_members_as_percent_of_their_mean_size": 8.3}}}, {"quantity": "the mean over sites of the formation energy at charge −1 with H⁻ alone, in eV", "methods_and_checks": ["Plane-wave PAW DFT, in periodic amorphous cells of about 72 metal atoms that a learned potential quenched and r²SCAN relaxed. r²SCAN found the structures, and the hybrids are single points there. DD-PBE0 has 1/ε∞ of exact exchange, and HISS is a double range-separated hybrid. \"HSE06, relaxed\" is no single point, but has each structure converged again in HSE06. At each charge DFT relaxed starting structures about the site, and for a full shell that stayed there a learned potential proposed more. The lowest form at the site was taken, which needn't be the lowest in the cell. Where hops were searched, it then settled, step by step, into any lower minimum that it reaches with its electrons kept, either over less than 0.2 eV or, if that minimum is no hop away, by a way no higher than its lowest hop. Values are for the settled form unless they say otherwise. H was searched throughout one sphere, of radius 3.5 Å about an O, so its forms lie at different places. At +1 it's a hydroxyl. At −1 it was searched as H⁻ on metal, and separately as a hydroxyl beside two electrons that metals trap within 4.2 Å of the H, and a level takes the lower of those in each method unless it says otherwise. That second search mostly began by drawing two metals together as the O between them made way. It had no learned potential, hops or settling, so how fast its form arises is unknown, and charge 0 wasn't started from it. A formation energy has the Fermi level at the conduction edge, counts O from ½O₂ and H from ½H₂ at rest, and has Kumagai and Oba's correction for a charge's images. A level (q/q′) is the Fermi level at which those charges tie. Levels are counted from the same method's conduction edge in the perfect cell, with its atoms at rest, so a negative one is in the gap and a positive one in the band. A site that has no such form, as one that traps nothing, has no value. Two sites of a cell that give the same values, as where they lead to one form, count once. The methods share their sites, so they can agree on a difference that is only the sites' scatter, and the margin is only about one standard error of a difference. From each method's conduction edge, 29 levels lay on average 0.57 eV higher in r²SCAN than in the RPA with G₀W₀'s edge, and 0.40 higher in HSE06 (19 and 14% of G₀W₀'s gap). DD-PBE0's and HISS's differed from the RPA's by 2 and 5% of it (root mean squares), though their gaps are 17% wider. In a larger sample r²SCAN's offset from the RPA was about 60% greater in Ga₂O₃ than in In-rich films, and HSE06's 35% (from seven and eight levels), so both probably understate a fall in levels with Ga. Shallow forms may ionise in a larger cell, and are commonest in films with little Ga. We found no measured thermodynamic level or formation energy of this defect in an amorphous film, so those and their trends with composition are unchecked. r²SCAN and HSE06 make H a shallow donor in crystalline ZnO, In₂O₃ and β-Ga₂O₃, as H or muonium is observed to be, while DD-PBE0 and HISS put its (+1/−1) level 0.3 eV under β-Ga₂O₃'s conduction edge. In dense amorphous InGaZnO₄ each method makes the lowest H⁺ stabler than the lowest H⁻ up to the conduction edge, in all eight cells, and in HSE06 no neutral atom was stable at any of 58 sites, as measured carriers and muons imply. A hydroxyl beside two trapped electrons, which was searched after that check, is stabler than the cell's lowest H⁺ at the edge in one of them in DD-PBE0 and HISS, and in none in r²SCAN or HSE06. With no bar set, H⁻'s filled level there (at the 50 or so sites where it stood out from the valence band) was on average 27% shallower in HSE06 than a measured state that grows with H but may be OH's, and 3 to 6% deeper in HISS and DD-PBE0. Five of hydrogen's harmonic wavenumbers in crystalline ZnO and In₂O₃ were 5.3% from measured ones in r²SCAN (root mean square, with the stretches' anharmonicity taken out), which just misses our bar of 5%. HSE06's gap of amorphous InGaZnO₄ is 21% under measured ones, and DD-PBE0's and HISS's are 8 to 9% over."], "members": [{"member": "cooled at 3 K/ps", "note": "Over 31 of 32 sites, with a standard error of about 0.05.", "r²SCAN": 1.32, "HSE06": 1.18, "DD-PBE0": 0.77, "HISS": 0.82, "HSE06, relaxed": 1.15}, {"member": "cooled at 10 K/ps", "note": "Over 60 of 64 sites, with a standard error of about 0.04.", "r²SCAN": 1.22, "HSE06": 1.08, "DD-PBE0": 0.67, "HISS": 0.73, "HSE06, relaxed": 1.05}, {"member": "cooled at 270 K/ps", "note": "Over 31 of 32 sites, with a standard error of about 0.06.", "r²SCAN": 1.03, "HSE06": 0.89, "DD-PBE0": 0.47, "HISS": 0.54, "HSE06, relaxed": 0.86}], "agreement": {"margin": 0.09, "all methods": {"on_each_member's_sign": {"agree": 3, "disagree": 0}, "on_each_pair's_order": {"agree": 2, "disagree": 0, "too_close_to_tell": 1}}, "HSE06 against r²SCAN": {"on_each_member's_sign": {"agree": 3, "disagree": 0}, "on_each_pair's_order": {"agree": 3, "disagree": 0}, "mean_difference": -0.14, "mean_absolute_difference_as_percent_of_the_mean_size": 11.8, "mean_absolute_difference_in_changes_between_members_as_percent_of_their_mean_size": 0.0}, "DD-PBE0 against r²SCAN": {"on_each_member's_sign": {"agree": 3, "disagree": 0}, "on_each_pair's_order": {"agree": 3, "disagree": 0}, "mean_difference": -0.553, "mean_absolute_difference_as_percent_of_the_mean_size": 46.5, "mean_absolute_difference_in_changes_between_members_as_percent_of_their_mean_size": 3.4}, "HISS against r²SCAN": {"on_each_member's_sign": {"agree": 3, "disagree": 0}, "on_each_pair's_order": {"agree": 2, "disagree": 0, "too_close_to_tell": 1}, "mean_difference": -0.493, "mean_absolute_difference_as_percent_of_the_mean_size": 41.5, "mean_absolute_difference_in_changes_between_members_as_percent_of_their_mean_size": 3.4}, "HSE06, relaxed against r²SCAN": {"on_each_member's_sign": {"agree": 3, "disagree": 0}, "on_each_pair's_order": {"agree": 3, "disagree": 0}, "mean_difference": -0.17, "mean_absolute_difference_as_percent_of_the_mean_size": 14.3, "mean_absolute_difference_in_changes_between_members_as_percent_of_their_mean_size": 0.0}}}, {"quantity": "the mean over sites of the energy at charge −1 of the hydroxyl beside trapped electrons, over H⁻'s, in eV", "methods_and_checks": ["Plane-wave PAW DFT, in periodic amorphous cells of about 72 metal atoms that a learned potential quenched and r²SCAN relaxed. r²SCAN found the structures, and the hybrids are single points there. DD-PBE0 has 1/ε∞ of exact exchange, and HISS is a double range-separated hybrid. \"HSE06, relaxed\" is no single point, but has each structure converged again in HSE06. At each charge DFT relaxed starting structures about the site, and for a full shell that stayed there a learned potential proposed more. The lowest form at the site was taken, which needn't be the lowest in the cell. Where hops were searched, it then settled, step by step, into any lower minimum that it reaches with its electrons kept, either over less than 0.2 eV or, if that minimum is no hop away, by a way no higher than its lowest hop. Values are for the settled form unless they say otherwise. H was searched throughout one sphere, of radius 3.5 Å about an O, so its forms lie at different places. At +1 it's a hydroxyl. At −1 it was searched as H⁻ on metal, and separately as a hydroxyl beside two electrons that metals trap within 4.2 Å of the H, and a level takes the lower of those in each method unless it says otherwise. That second search mostly began by drawing two metals together as the O between them made way. It had no learned potential, hops or settling, so how fast its form arises is unknown, and charge 0 wasn't started from it. A formation energy has the Fermi level at the conduction edge, counts O from ½O₂ and H from ½H₂ at rest, and has Kumagai and Oba's correction for a charge's images. A level (q/q′) is the Fermi level at which those charges tie. Levels are counted from the same method's conduction edge in the perfect cell, with its atoms at rest, so a negative one is in the gap and a positive one in the band. A site that has no such form, as one that traps nothing, has no value. Two sites of a cell that give the same values, as where they lead to one form, count once. The methods share their sites, so they can agree on a difference that is only the sites' scatter, and the margin is only about one standard error of a difference. From each method's conduction edge, 29 levels lay on average 0.57 eV higher in r²SCAN than in the RPA with G₀W₀'s edge, and 0.40 higher in HSE06 (19 and 14% of G₀W₀'s gap). DD-PBE0's and HISS's differed from the RPA's by 2 and 5% of it (root mean squares), though their gaps are 17% wider. In a larger sample r²SCAN's offset from the RPA was about 60% greater in Ga₂O₃ than in In-rich films, and HSE06's 35% (from seven and eight levels), so both probably understate a fall in levels with Ga. Shallow forms may ionise in a larger cell, and are commonest in films with little Ga. We found no measured thermodynamic level or formation energy of this defect in an amorphous film, so those and their trends with composition are unchecked. r²SCAN and HSE06 make H a shallow donor in crystalline ZnO, In₂O₃ and β-Ga₂O₃, as H or muonium is observed to be, while DD-PBE0 and HISS put its (+1/−1) level 0.3 eV under β-Ga₂O₃'s conduction edge. In dense amorphous InGaZnO₄ each method makes the lowest H⁺ stabler than the lowest H⁻ up to the conduction edge, in all eight cells, and in HSE06 no neutral atom was stable at any of 58 sites, as measured carriers and muons imply. A hydroxyl beside two trapped electrons, which was searched after that check, is stabler than the cell's lowest H⁺ at the edge in one of them in DD-PBE0 and HISS, and in none in r²SCAN or HSE06. With no bar set, H⁻'s filled level there (at the 50 or so sites where it stood out from the valence band) was on average 27% shallower in HSE06 than a measured state that grows with H but may be OH's, and 3 to 6% deeper in HISS and DD-PBE0. Five of hydrogen's harmonic wavenumbers in crystalline ZnO and In₂O₃ were 5.3% from measured ones in r²SCAN (root mean square, with the stretches' anharmonicity taken out), which just misses our bar of 5%. HSE06's gap of amorphous InGaZnO₄ is 21% under measured ones, and DD-PBE0's and HISS's are 8 to 9% over."], "members": [{"member": "cooled at 3 K/ps", "note": "Over 31 of 32 sites, with a standard error of about 0.07. At 15 of those 31 sites it rests on a form that is shallow in r²SCAN, with a filled level over the conduction edge or within 0.3 eV of it, and half or more of such forms ionised in a larger cell.", "r²SCAN": -0.31, "HSE06": -0.36, "DD-PBE0": -0.33, "HISS": -0.2, "HSE06, relaxed": -0.37}, {"member": "cooled at 10 K/ps", "note": "Over 57 of 64 sites, with a standard error of about 0.06. At 23 of those 57 sites it rests on a form that is shallow in r²SCAN, with a filled level over the conduction edge or within 0.3 eV of it, and half or more of such forms ionised in a larger cell.", "r²SCAN": -0.36, "HSE06": -0.43, "DD-PBE0": -0.4, "HISS": -0.29, "HSE06, relaxed": -0.44}, {"member": "cooled at 270 K/ps", "note": "Over 29 of 32 sites, with a standard error of about 0.08. At 14 of those 29 sites it rests on a form that is shallow in r²SCAN, with a filled level over the conduction edge or within 0.3 eV of it, and half or more of such forms ionised in a larger cell.", "r²SCAN": -0.43, "HSE06": -0.52, "DD-PBE0": -0.49, "HISS": -0.39, "HSE06, relaxed": -0.52}], "agreement": {"margin": 0.11, "all methods": {"on_each_member's_sign": {"agree": 3, "disagree": 0}, "on_each_pair's_order": {"agree": 1, "disagree": 0, "too_close_to_tell": 2}}, "HSE06 against r²SCAN": {"on_each_member's_sign": {"agree": 3, "disagree": 0}, "on_each_pair's_order": {"agree": 1, "disagree": 0, "too_close_to_tell": 2}, "mean_difference": -0.07, "mean_absolute_difference_as_percent_of_the_mean_size": 19.1, "mean_absolute_difference_in_changes_between_members_as_percent_of_their_mean_size": null}, "DD-PBE0 against r²SCAN": {"on_each_member's_sign": {"agree": 3, "disagree": 0}, "on_each_pair's_order": {"agree": 1, "disagree": 0, "too_close_to_tell": 2}, "mean_difference": -0.04, "mean_absolute_difference_as_percent_of_the_mean_size": 10.9, "mean_absolute_difference_in_changes_between_members_as_percent_of_their_mean_size": null}, "HISS against r²SCAN": {"on_each_member's_sign": {"agree": 3, "disagree": 0}, "on_each_pair's_order": {"agree": 1, "disagree": 0, "too_close_to_tell": 2}, "mean_difference": 0.0733, "mean_absolute_difference_as_percent_of_the_mean_size": 20.0, "mean_absolute_difference_in_changes_between_members_as_percent_of_their_mean_size": null}, "HSE06, relaxed against r²SCAN": {"on_each_member's_sign": {"agree": 3, "disagree": 0}, "on_each_pair's_order": {"agree": 1, "disagree": 0, "too_close_to_tell": 2}, "mean_difference": -0.0767, "mean_absolute_difference_as_percent_of_the_mean_size": 20.9, "mean_absolute_difference_in_changes_between_members_as_percent_of_their_mean_size": null}}}, {"quantity": "the mean over sites of the barrier of the lowest hop found at charge +1 (the proton moves to another O), in eV", "methods_and_checks": ["Plane-wave PAW DFT, in periodic amorphous cells of about 72 metal atoms that a learned potential quenched and r²SCAN relaxed. r²SCAN found the structures, and the hybrids are single points there. DD-PBE0 has 1/ε∞ of exact exchange, and HISS is a double range-separated hybrid. \"HSE06, relaxed\" is no single point, but has each structure converged again in HSE06. At each charge DFT relaxed starting structures about the site, and for a full shell that stayed there a learned potential proposed more. The lowest form at the site was taken, which needn't be the lowest in the cell. Where hops were searched, it then settled, step by step, into any lower minimum that it reaches with its electrons kept, either over less than 0.2 eV or, if that minimum is no hop away, by a way no higher than its lowest hop. Values are for the settled form unless they say otherwise. H was searched throughout one sphere, of radius 3.5 Å about an O, so its forms lie at different places. At +1 it's a hydroxyl. At −1 it was searched as H⁻ on metal, and separately as a hydroxyl beside two electrons that metals trap within 4.2 Å of the H, and a level takes the lower of those in each method unless it says otherwise. That second search mostly began by drawing two metals together as the O between them made way. It had no learned potential, hops or settling, so how fast its form arises is unknown, and charge 0 wasn't started from it. A hop moves an O or H by over 1.5 Å to another site, or changes what an H is bonded to. It keeps any trapped electrons at every minimum and saddle on its way, and in r²SCAN has a barrier back of at least 0.15 eV. Its barrier is r²SCAN's highest saddle over the start, with no zero-point energy or correction for images. Where it has several, those within 0.1 eV of that one were tested too, and some lower ones, as where its prefactor is large. Its rate adds the waiting time over any of them that lengthens the wait by a quarter or more in some method. An untested one may still be the slowest. A rate is along that one way, and counts no time in any minimum but the start. A hop's end may fall further. A single hop may be undone, so these aren't the activation energies of diffusion. A hop is a site's lowest of its sort in r²SCAN, even where the defect would sooner ionise. A site has no value where none of that sort was converged, and may have none where its search suggests a lower one, so those that have one needn't be typical. Nor has it one in a method in which the hop is shallow, with a filled level at its start or a counted saddle over the conduction edge or within 0.3 eV of it. Two sites of a cell that give the same values, as where they lead to one form, count once. The methods share their sites, so they can agree on a difference that is only the sites' scatter, and the margin is only about one standard error of a difference. Against the RPA at the same structures, 36 barriers of defects with H were on average 12% lower in r²SCAN, and 7 to 8% in HSE06 and DD-PBE0, while HISS's scattered by 12%. For 24 of bare vacancies, the root mean square difference was 5% in HSE06 and DD-PBE0, 10% in r²SCAN and 14% in HISS. Converged again in cells eight times as large, in r²SCAN at the lower cutoff, 61 barriers moved by 0.10 eV (root mean square; 12% of their mean), and most where the defect rearranges the film widely. Nine more had saddles whose filled level lay over r²SCAN's conduction edge or within 0.3 eV of it, and at least four of those ionised. Even with their electrons kept at the defect, the nine fell by 25% on average (17% in HSE06 at those structures), and two by over 75%. We found no measurement of single hops in a film, or of H⁻'s, so only H⁺'s long-range diffusion was tested. For H⁺ in crystalline In₂O₃, HSE06's diffusivity at 450 °C was 6 times the measured one, within our bar of 30 times, but its activation energy was 44% (0.21 eV) too high, which misses our bar of 25%. In amorphous InGaZnO₄, HSE06's diffusivity (a geometric mean of eight cells) was off from four measured ones by a factor of 12 (from the logarithms' root mean square), within the bar of 30, being about 12 times too low at 100 °C and 19 times too high at 400. Its activation energy was 54% (0.44 eV) over the slope through those four, which misses the bar of 25%, and the other methods' were 46 to 68% over. The search was widened after the first comparison, in which HSE06 had a factor of 14 and 61%. The four are from one study, by way of a later paper's figure, of films rich in H whose ratio we took to be 1:1:1, and don't lie on one line: deuterium's slope up to 200 °C is 0.89 eV, and H's from 300 °C is 1.29. In crystalline ZnO, where we set no bar as measured slopes disagree, HSE06's diffusivity at 300 °C was about 85 times two measured ones, which traps may lower. Models of films' anneals and transistors' drift that were built on like calculations have missed their tests against measurements."], "members": [{"member": "cooled at 3 K/ps", "note": "Over 30 of 32 sites, with a standard error of about 0.04.", "r²SCAN": 0.61, "HSE06": 0.63, "DD-PBE0": 0.64, "HISS": 0.68, "HSE06, relaxed": 0.62}, {"member": "cooled at 10 K/ps", "note": "Over 54 of 64 sites, with a standard error of about 0.03.", "r²SCAN": 0.62, "HSE06": 0.65, "DD-PBE0": 0.67, "HISS": 0.73, "HSE06, relaxed": 0.65}, {"member": "cooled at 270 K/ps", "note": "Over 28 of 32 sites, with a standard error of about 0.05.", "r²SCAN": 0.64, "HSE06": 0.67, "DD-PBE0": 0.69, "HISS": 0.74, "HSE06, relaxed": 0.67}], "agreement": {"margin": 0.07, "all methods": {"on_each_member's_sign": {"agree": 3, "disagree": 0}, "on_each_pair's_order": {"agree": 0, "disagree": 0, "too_close_to_tell": 3}}, "HSE06 against r²SCAN": {"on_each_member's_sign": {"agree": 3, "disagree": 0}, "on_each_pair's_order": {"agree": 0, "disagree": 0, "too_close_to_tell": 3}, "mean_difference": 0.0267, "mean_absolute_difference_as_percent_of_the_mean_size": 4.3, "mean_absolute_difference_in_changes_between_members_as_percent_of_their_mean_size": null}, "DD-PBE0 against r²SCAN": {"on_each_member's_sign": {"agree": 3, "disagree": 0}, "on_each_pair's_order": {"agree": 0, "disagree": 0, "too_close_to_tell": 3}, "mean_difference": 0.0433, "mean_absolute_difference_as_percent_of_the_mean_size": 7.0, "mean_absolute_difference_in_changes_between_members_as_percent_of_their_mean_size": null}, "HISS against r²SCAN": {"on_each_member's_sign": {"agree": 3, "disagree": 0}, "on_each_pair's_order": {"agree": 0, "disagree": 0, "too_close_to_tell": 3}, "mean_difference": 0.0933, "mean_absolute_difference_as_percent_of_the_mean_size": 15.0, "mean_absolute_difference_in_changes_between_members_as_percent_of_their_mean_size": null}, "HSE06, relaxed against r²SCAN": {"on_each_member's_sign": {"agree": 3, "disagree": 0}, "on_each_pair's_order": {"agree": 0, "disagree": 0, "too_close_to_tell": 3}, "mean_difference": 0.0233, "mean_absolute_difference_as_percent_of_the_mean_size": 3.7, "mean_absolute_difference_in_changes_between_members_as_percent_of_their_mean_size": null}}}, {"quantity": "the mean over sites of log10 of the rate per second of the lowest hop found at charge +1 (the proton moves to another O), at 400 °C", "methods_and_checks": ["Plane-wave PAW DFT, in periodic amorphous cells of about 72 metal atoms that a learned potential quenched and r²SCAN relaxed. r²SCAN found the structures, and the hybrids are single points there. DD-PBE0 has 1/ε∞ of exact exchange, and HISS is a double range-separated hybrid. \"HSE06, relaxed\" is no single point, but has each structure converged again in HSE06. At each charge DFT relaxed starting structures about the site, and for a full shell that stayed there a learned potential proposed more. The lowest form at the site was taken, which needn't be the lowest in the cell. Where hops were searched, it then settled, step by step, into any lower minimum that it reaches with its electrons kept, either over less than 0.2 eV or, if that minimum is no hop away, by a way no higher than its lowest hop. Values are for the settled form unless they say otherwise. H was searched throughout one sphere, of radius 3.5 Å about an O, so its forms lie at different places. At +1 it's a hydroxyl. At −1 it was searched as H⁻ on metal, and separately as a hydroxyl beside two electrons that metals trap within 4.2 Å of the H, and a level takes the lower of those in each method unless it says otherwise. That second search mostly began by drawing two metals together as the O between them made way. It had no learned potential, hops or settling, so how fast its form arises is unknown, and charge 0 wasn't started from it. A hop moves an O or H by over 1.5 Å to another site, or changes what an H is bonded to. It keeps any trapped electrons at every minimum and saddle on its way, and in r²SCAN has a barrier back of at least 0.15 eV. Its barrier is r²SCAN's highest saddle over the start, with no zero-point energy or correction for images. Where it has several, those within 0.1 eV of that one were tested too, and some lower ones, as where its prefactor is large. Its rate adds the waiting time over any of them that lengthens the wait by a quarter or more in some method. An untested one may still be the slowest. A rate is along that one way, and counts no time in any minimum but the start. A hop's end may fall further. A single hop may be undone, so these aren't the activation energies of diffusion. A hop is a site's lowest of its sort in r²SCAN, even where the defect would sooner ionise. A site has no value where none of that sort was converged, and may have none where its search suggests a lower one, so those that have one needn't be typical. Nor has it one in a method in which the hop is shallow, with a filled level at its start or a counted saddle over the conduction edge or within 0.3 eV of it. Rates are from harmonic transition-state theory with quantum modes and no thermal expansion, times Skodje and Truhlar's tunnelling factor for a parabolic barrier. A prefactor is one saddle's rate divided by exp(−barrier/kT), so it includes the zero-point energy, which the barrier leaves out. Every method's rate has r²SCAN's prefactor, in which any other mode within 15 cm⁻¹ of zero counts as 15. Two sites of a cell that give the same values, as where they lead to one form, count once. The methods share their sites, so they can agree on a difference that is only the sites' scatter, and the margin is only about one standard error of a difference. Against the RPA at the same structures, 36 barriers of defects with H were on average 12% lower in r²SCAN, and 7 to 8% in HSE06 and DD-PBE0, while HISS's scattered by 12%. For 24 of bare vacancies, the root mean square difference was 5% in HSE06 and DD-PBE0, 10% in r²SCAN and 14% in HISS. Converged again in cells eight times as large, in r²SCAN at the lower cutoff, 61 barriers moved by 0.10 eV (root mean square; 12% of their mean), and most where the defect rearranges the film widely. Nine more had saddles whose filled level lay over r²SCAN's conduction edge or within 0.3 eV of it, and at least four of those ionised. Even with their electrons kept at the defect, the nine fell by 25% on average (17% in HSE06 at those structures), and two by over 75%. We found no measurement of single hops in a film, or of H⁻'s, so only H⁺'s long-range diffusion was tested. For H⁺ in crystalline In₂O₃, HSE06's diffusivity at 450 °C was 6 times the measured one, within our bar of 30 times, but its activation energy was 44% (0.21 eV) too high, which misses our bar of 25%. In amorphous InGaZnO₄, HSE06's diffusivity (a geometric mean of eight cells) was off from four measured ones by a factor of 12 (from the logarithms' root mean square), within the bar of 30, being about 12 times too low at 100 °C and 19 times too high at 400. Its activation energy was 54% (0.44 eV) over the slope through those four, which misses the bar of 25%, and the other methods' were 46 to 68% over. The search was widened after the first comparison, in which HSE06 had a factor of 14 and 61%. The four are from one study, by way of a later paper's figure, of films rich in H whose ratio we took to be 1:1:1, and don't lie on one line: deuterium's slope up to 200 °C is 0.89 eV, and H's from 300 °C is 1.29. In crystalline ZnO, where we set no bar as measured slopes disagree, HSE06's diffusivity at 300 °C was about 85 times two measured ones, which traps may lower. Models of films' anneals and transistors' drift that were built on like calculations have missed their tests against measurements."], "members": [{"member": "cooled at 3 K/ps", "note": "Over 30 of 32 sites, with a standard error of about 0.28. At 1 of the 32 sites the hop is too fast for the theory in some method, and the mean takes its formula's rate all the same, up to kT/h.", "r²SCAN": 8.9, "HSE06": 8.7, "DD-PBE0": 8.6, "HISS": 8.3, "HSE06, relaxed": 8.7}, {"member": "cooled at 10 K/ps", "note": "Over 54 of 64 sites, with a standard error of about 0.24. At 1 of the 64 sites the hop is too fast for the theory in some method, and the mean takes its formula's rate all the same, up to kT/h.", "r²SCAN": 8.8, "HSE06": 8.6, "DD-PBE0": 8.5, "HISS": 8.0, "HSE06, relaxed": 8.6}, {"member": "cooled at 270 K/ps", "note": "Over 28 of 32 sites, with a standard error of about 0.40. At 1 of the 32 sites the hop is too fast for the theory in some method, and the mean takes its formula's rate all the same, up to kT/h.", "r²SCAN": 8.8, "HSE06": 8.6, "DD-PBE0": 8.5, "HISS": 8.1, "HSE06, relaxed": 8.6}], "agreement": {"margin": 0.56, "all methods": {"on_each_member's_sign": {"agree": 3, "disagree": 0}, "on_each_pair's_order": {"agree": 0, "disagree": 0, "too_close_to_tell": 3}}, "HSE06 against r²SCAN": {"on_each_member's_sign": {"agree": 3, "disagree": 0}, "on_each_pair's_order": {"agree": 0, "disagree": 0, "too_close_to_tell": 3}, "mean_difference": -0.2, "mean_absolute_difference_as_percent_of_the_mean_size": 2.3, "mean_absolute_difference_in_changes_between_members_as_percent_of_their_mean_size": null}, "DD-PBE0 against r²SCAN": {"on_each_member's_sign": {"agree": 3, "disagree": 0}, "on_each_pair's_order": {"agree": 0, "disagree": 0, "too_close_to_tell": 3}, "mean_difference": -0.3, "mean_absolute_difference_as_percent_of_the_mean_size": 3.4, "mean_absolute_difference_in_changes_between_members_as_percent_of_their_mean_size": null}, "HISS against r²SCAN": {"on_each_member's_sign": {"agree": 3, "disagree": 0}, "on_each_pair's_order": {"agree": 0, "disagree": 0, "too_close_to_tell": 3}, "mean_difference": -0.7, "mean_absolute_difference_as_percent_of_the_mean_size": 7.9, "mean_absolute_difference_in_changes_between_members_as_percent_of_their_mean_size": null}, "HSE06, relaxed against r²SCAN": {"on_each_member's_sign": {"agree": 3, "disagree": 0}, "on_each_pair's_order": {"agree": 0, "disagree": 0, "too_close_to_tell": 3}, "mean_difference": -0.2, "mean_absolute_difference_as_percent_of_the_mean_size": 2.3, "mean_absolute_difference_in_changes_between_members_as_percent_of_their_mean_size": null}}}, {"quantity": "the mean over sites of the barrier of the lowest hop found at charge −1 (H moves among the metals), in eV", "methods_and_checks": ["Plane-wave PAW DFT, in periodic amorphous cells of about 72 metal atoms that a learned potential quenched and r²SCAN relaxed. r²SCAN found the structures, and the hybrids are single points there. DD-PBE0 has 1/ε∞ of exact exchange, and HISS is a double range-separated hybrid. \"HSE06, relaxed\" is no single point, but has each structure converged again in HSE06. At each charge DFT relaxed starting structures about the site, and for a full shell that stayed there a learned potential proposed more. The lowest form at the site was taken, which needn't be the lowest in the cell. Where hops were searched, it then settled, step by step, into any lower minimum that it reaches with its electrons kept, either over less than 0.2 eV or, if that minimum is no hop away, by a way no higher than its lowest hop. Values are for the settled form unless they say otherwise. H was searched throughout one sphere, of radius 3.5 Å about an O, so its forms lie at different places. At +1 it's a hydroxyl. At −1 it was searched as H⁻ on metal, and separately as a hydroxyl beside two electrons that metals trap within 4.2 Å of the H, and a level takes the lower of those in each method unless it says otherwise. That second search mostly began by drawing two metals together as the O between them made way. It had no learned potential, hops or settling, so how fast its form arises is unknown, and charge 0 wasn't started from it. A hop moves an O or H by over 1.5 Å to another site, or changes what an H is bonded to. It keeps any trapped electrons at every minimum and saddle on its way, and in r²SCAN has a barrier back of at least 0.15 eV. Its barrier is r²SCAN's highest saddle over the start, with no zero-point energy or correction for images. Where it has several, those within 0.1 eV of that one were tested too, and some lower ones, as where its prefactor is large. Its rate adds the waiting time over any of them that lengthens the wait by a quarter or more in some method. An untested one may still be the slowest. A rate is along that one way, and counts no time in any minimum but the start. A hop's end may fall further. A single hop may be undone, so these aren't the activation energies of diffusion. A hop is a site's lowest of its sort in r²SCAN, even where the defect would sooner ionise. A site has no value where none of that sort was converged, and may have none where its search suggests a lower one, so those that have one needn't be typical. Nor has it one in a method in which the hop is shallow, with a filled level at its start or a counted saddle over the conduction edge or within 0.3 eV of it. Two sites of a cell that give the same values, as where they lead to one form, count once. The methods share their sites, so they can agree on a difference that is only the sites' scatter, and the margin is only about one standard error of a difference. Against the RPA at the same structures, 36 barriers of defects with H were on average 12% lower in r²SCAN, and 7 to 8% in HSE06 and DD-PBE0, while HISS's scattered by 12%. For 24 of bare vacancies, the root mean square difference was 5% in HSE06 and DD-PBE0, 10% in r²SCAN and 14% in HISS. Converged again in cells eight times as large, in r²SCAN at the lower cutoff, 61 barriers moved by 0.10 eV (root mean square; 12% of their mean), and most where the defect rearranges the film widely. Nine more had saddles whose filled level lay over r²SCAN's conduction edge or within 0.3 eV of it, and at least four of those ionised. Even with their electrons kept at the defect, the nine fell by 25% on average (17% in HSE06 at those structures), and two by over 75%. We found no measurement of single hops in a film, or of H⁻'s, so only H⁺'s long-range diffusion was tested. For H⁺ in crystalline In₂O₃, HSE06's diffusivity at 450 °C was 6 times the measured one, within our bar of 30 times, but its activation energy was 44% (0.21 eV) too high, which misses our bar of 25%. In amorphous InGaZnO₄, HSE06's diffusivity (a geometric mean of eight cells) was off from four measured ones by a factor of 12 (from the logarithms' root mean square), within the bar of 30, being about 12 times too low at 100 °C and 19 times too high at 400. Its activation energy was 54% (0.44 eV) over the slope through those four, which misses the bar of 25%, and the other methods' were 46 to 68% over. The search was widened after the first comparison, in which HSE06 had a factor of 14 and 61%. The four are from one study, by way of a later paper's figure, of films rich in H whose ratio we took to be 1:1:1, and don't lie on one line: deuterium's slope up to 200 °C is 0.89 eV, and H's from 300 °C is 1.29. In crystalline ZnO, where we set no bar as measured slopes disagree, HSE06's diffusivity at 300 °C was about 85 times two measured ones, which traps may lower. Models of films' anneals and transistors' drift that were built on like calculations have missed their tests against measurements."], "members": [{"member": "cooled at 3 K/ps", "note": "Over 29 of 32 sites, with a standard error of about 0.07. In r²SCAN the defect would probably ionise first at 4 of them.", "r²SCAN": 0.67, "HSE06": 0.69, "DD-PBE0": 0.69, "HISS": 0.73, "HSE06, relaxed": 0.69}, {"member": "cooled at 10 K/ps", "note": "Over 51 of 64 sites, with a standard error of about 0.05. In r²SCAN the defect would probably ionise first at 7 of them.", "r²SCAN": 0.78, "HSE06": 0.8, "DD-PBE0": 0.81, "HISS": 0.86, "HSE06, relaxed": 0.8}, {"member": "cooled at 270 K/ps", "note": "Over 26 of 32 sites, with a standard error of about 0.07. In r²SCAN the defect would probably ionise first at 4 of them.", "r²SCAN": 0.83, "HSE06": 0.84, "DD-PBE0": 0.84, "HISS": 0.88, "HSE06, relaxed": 0.84}], "agreement": {"margin": 0.1, "all methods": {"on_each_member's_sign": {"agree": 3, "disagree": 0}, "on_each_pair's_order": {"agree": 2, "disagree": 0, "too_close_to_tell": 1}}, "HSE06 against r²SCAN": {"on_each_member's_sign": {"agree": 3, "disagree": 0}, "on_each_pair's_order": {"agree": 2, "disagree": 0, "too_close_to_tell": 1}, "mean_difference": 0.0167, "mean_absolute_difference_as_percent_of_the_mean_size": 2.2, "mean_absolute_difference_in_changes_between_members_as_percent_of_their_mean_size": 6.3}, "DD-PBE0 against r²SCAN": {"on_each_member's_sign": {"agree": 3, "disagree": 0}, "on_each_pair's_order": {"agree": 2, "disagree": 0, "too_close_to_tell": 1}, "mean_difference": 0.02, "mean_absolute_difference_as_percent_of_the_mean_size": 2.6, "mean_absolute_difference_in_changes_between_members_as_percent_of_their_mean_size": 12.5}, "HISS against r²SCAN": {"on_each_member's_sign": {"agree": 3, "disagree": 0}, "on_each_pair's_order": {"agree": 2, "disagree": 0, "too_close_to_tell": 1}, "mean_difference": 0.0633, "mean_absolute_difference_as_percent_of_the_mean_size": 8.3, "mean_absolute_difference_in_changes_between_members_as_percent_of_their_mean_size": 18.7}, "HSE06, relaxed against r²SCAN": {"on_each_member's_sign": {"agree": 3, "disagree": 0}, "on_each_pair's_order": {"agree": 2, "disagree": 0, "too_close_to_tell": 1}, "mean_difference": 0.0167, "mean_absolute_difference_as_percent_of_the_mean_size": 2.2, "mean_absolute_difference_in_changes_between_members_as_percent_of_their_mean_size": 6.3}}}, {"quantity": "the mean over sites of log10 of the rate per second of the lowest hop found at charge −1 (H moves among the metals), at 400 °C", "methods_and_checks": ["Plane-wave PAW DFT, in periodic amorphous cells of about 72 metal atoms that a learned potential quenched and r²SCAN relaxed. r²SCAN found the structures, and the hybrids are single points there. DD-PBE0 has 1/ε∞ of exact exchange, and HISS is a double range-separated hybrid. \"HSE06, relaxed\" is no single point, but has each structure converged again in HSE06. At each charge DFT relaxed starting structures about the site, and for a full shell that stayed there a learned potential proposed more. The lowest form at the site was taken, which needn't be the lowest in the cell. Where hops were searched, it then settled, step by step, into any lower minimum that it reaches with its electrons kept, either over less than 0.2 eV or, if that minimum is no hop away, by a way no higher than its lowest hop. Values are for the settled form unless they say otherwise. H was searched throughout one sphere, of radius 3.5 Å about an O, so its forms lie at different places. At +1 it's a hydroxyl. At −1 it was searched as H⁻ on metal, and separately as a hydroxyl beside two electrons that metals trap within 4.2 Å of the H, and a level takes the lower of those in each method unless it says otherwise. That second search mostly began by drawing two metals together as the O between them made way. It had no learned potential, hops or settling, so how fast its form arises is unknown, and charge 0 wasn't started from it. A hop moves an O or H by over 1.5 Å to another site, or changes what an H is bonded to. It keeps any trapped electrons at every minimum and saddle on its way, and in r²SCAN has a barrier back of at least 0.15 eV. Its barrier is r²SCAN's highest saddle over the start, with no zero-point energy or correction for images. Where it has several, those within 0.1 eV of that one were tested too, and some lower ones, as where its prefactor is large. Its rate adds the waiting time over any of them that lengthens the wait by a quarter or more in some method. An untested one may still be the slowest. A rate is along that one way, and counts no time in any minimum but the start. A hop's end may fall further. A single hop may be undone, so these aren't the activation energies of diffusion. A hop is a site's lowest of its sort in r²SCAN, even where the defect would sooner ionise. A site has no value where none of that sort was converged, and may have none where its search suggests a lower one, so those that have one needn't be typical. Nor has it one in a method in which the hop is shallow, with a filled level at its start or a counted saddle over the conduction edge or within 0.3 eV of it. Rates are from harmonic transition-state theory with quantum modes and no thermal expansion, times Skodje and Truhlar's tunnelling factor for a parabolic barrier. A prefactor is one saddle's rate divided by exp(−barrier/kT), so it includes the zero-point energy, which the barrier leaves out. Every method's rate has r²SCAN's prefactor, in which any other mode within 15 cm⁻¹ of zero counts as 15. Two sites of a cell that give the same values, as where they lead to one form, count once. The methods share their sites, so they can agree on a difference that is only the sites' scatter, and the margin is only about one standard error of a difference. Against the RPA at the same structures, 36 barriers of defects with H were on average 12% lower in r²SCAN, and 7 to 8% in HSE06 and DD-PBE0, while HISS's scattered by 12%. For 24 of bare vacancies, the root mean square difference was 5% in HSE06 and DD-PBE0, 10% in r²SCAN and 14% in HISS. Converged again in cells eight times as large, in r²SCAN at the lower cutoff, 61 barriers moved by 0.10 eV (root mean square; 12% of their mean), and most where the defect rearranges the film widely. Nine more had saddles whose filled level lay over r²SCAN's conduction edge or within 0.3 eV of it, and at least four of those ionised. Even with their electrons kept at the defect, the nine fell by 25% on average (17% in HSE06 at those structures), and two by over 75%. We found no measurement of single hops in a film, or of H⁻'s, so only H⁺'s long-range diffusion was tested. For H⁺ in crystalline In₂O₃, HSE06's diffusivity at 450 °C was 6 times the measured one, within our bar of 30 times, but its activation energy was 44% (0.21 eV) too high, which misses our bar of 25%. In amorphous InGaZnO₄, HSE06's diffusivity (a geometric mean of eight cells) was off from four measured ones by a factor of 12 (from the logarithms' root mean square), within the bar of 30, being about 12 times too low at 100 °C and 19 times too high at 400. Its activation energy was 54% (0.44 eV) over the slope through those four, which misses the bar of 25%, and the other methods' were 46 to 68% over. The search was widened after the first comparison, in which HSE06 had a factor of 14 and 61%. The four are from one study, by way of a later paper's figure, of films rich in H whose ratio we took to be 1:1:1, and don't lie on one line: deuterium's slope up to 200 °C is 0.89 eV, and H's from 300 °C is 1.29. In crystalline ZnO, where we set no bar as measured slopes disagree, HSE06's diffusivity at 300 °C was about 85 times two measured ones, which traps may lower. Models of films' anneals and transistors' drift that were built on like calculations have missed their tests against measurements."], "members": [{"member": "cooled at 3 K/ps", "note": "Over 29 of 32 sites, with a standard error of about 0.53. In r²SCAN the defect would probably ionise first at 4 of them.", "r²SCAN": 8.0, "HSE06": 7.9, "DD-PBE0": 7.8, "HISS": 7.6, "HSE06, relaxed": 7.9}, {"member": "cooled at 10 K/ps", "note": "Over 51 of 64 sites, with a standard error of about 0.33. In r²SCAN the defect would probably ionise first at 7 of them.", "r²SCAN": 7.4, "HSE06": 7.2, "DD-PBE0": 7.2, "HISS": 6.7, "HSE06, relaxed": 7.2}, {"member": "cooled at 270 K/ps", "note": "Over 26 of 32 sites, with a standard error of about 0.49. In r²SCAN the defect would probably ionise first at 4 of them.", "r²SCAN": 6.9, "HSE06": 6.9, "DD-PBE0": 6.8, "HISS": 6.6, "HSE06, relaxed": 6.9}], "agreement": {"margin": 0.75, "all methods": {"on_each_member's_sign": {"agree": 3, "disagree": 0}, "on_each_pair's_order": {"agree": 1, "disagree": 0, "too_close_to_tell": 2}}, "HSE06 against r²SCAN": {"on_each_member's_sign": {"agree": 3, "disagree": 0}, "on_each_pair's_order": {"agree": 1, "disagree": 0, "too_close_to_tell": 2}, "mean_difference": -0.1, "mean_absolute_difference_as_percent_of_the_mean_size": 1.3, "mean_absolute_difference_in_changes_between_members_as_percent_of_their_mean_size": null}, "DD-PBE0 against r²SCAN": {"on_each_member's_sign": {"agree": 3, "disagree": 0}, "on_each_pair's_order": {"agree": 1, "disagree": 0, "too_close_to_tell": 2}, "mean_difference": -0.167, "mean_absolute_difference_as_percent_of_the_mean_size": 2.2, "mean_absolute_difference_in_changes_between_members_as_percent_of_their_mean_size": null}, "HISS against r²SCAN": {"on_each_member's_sign": {"agree": 3, "disagree": 0}, "on_each_pair's_order": {"agree": 1, "disagree": 0, "too_close_to_tell": 2}, "mean_difference": -0.467, "mean_absolute_difference_as_percent_of_the_mean_size": 6.3, "mean_absolute_difference_in_changes_between_members_as_percent_of_their_mean_size": null}, "HSE06, relaxed against r²SCAN": {"on_each_member's_sign": {"agree": 3, "disagree": 0}, "on_each_pair's_order": {"agree": 1, "disagree": 0, "too_close_to_tell": 2}, "mean_difference": -0.1, "mean_absolute_difference_as_percent_of_the_mean_size": 1.3, "mean_absolute_difference_in_changes_between_members_as_percent_of_their_mean_size": null}}}, {"quantity": "the mean over sites of the barrier of the lowest hop found at charge −1 (from H on metal to a hydroxyl), in eV", "methods_and_checks": ["Plane-wave PAW DFT, in periodic amorphous cells of about 72 metal atoms that a learned potential quenched and r²SCAN relaxed. r²SCAN found the structures, and the hybrids are single points there. DD-PBE0 has 1/ε∞ of exact exchange, and HISS is a double range-separated hybrid. \"HSE06, relaxed\" is no single point, but has each structure converged again in HSE06. At each charge DFT relaxed starting structures about the site, and for a full shell that stayed there a learned potential proposed more. The lowest form at the site was taken, which needn't be the lowest in the cell. Where hops were searched, it then settled, step by step, into any lower minimum that it reaches with its electrons kept, either over less than 0.2 eV or, if that minimum is no hop away, by a way no higher than its lowest hop. Values are for the settled form unless they say otherwise. H was searched throughout one sphere, of radius 3.5 Å about an O, so its forms lie at different places. At +1 it's a hydroxyl. At −1 it was searched as H⁻ on metal, and separately as a hydroxyl beside two electrons that metals trap within 4.2 Å of the H, and a level takes the lower of those in each method unless it says otherwise. That second search mostly began by drawing two metals together as the O between them made way. It had no learned potential, hops or settling, so how fast its form arises is unknown, and charge 0 wasn't started from it. A hop moves an O or H by over 1.5 Å to another site, or changes what an H is bonded to. It keeps any trapped electrons at every minimum and saddle on its way, and in r²SCAN has a barrier back of at least 0.15 eV. Its barrier is r²SCAN's highest saddle over the start, with no zero-point energy or correction for images. Where it has several, those within 0.1 eV of that one were tested too, and some lower ones, as where its prefactor is large. Its rate adds the waiting time over any of them that lengthens the wait by a quarter or more in some method. An untested one may still be the slowest. A rate is along that one way, and counts no time in any minimum but the start. A hop's end may fall further. A single hop may be undone, so these aren't the activation energies of diffusion. A hop is a site's lowest of its sort in r²SCAN, even where the defect would sooner ionise. A site has no value where none of that sort was converged, and may have none where its search suggests a lower one, so those that have one needn't be typical. Nor has it one in a method in which the hop is shallow, with a filled level at its start or a counted saddle over the conduction edge or within 0.3 eV of it. Two sites of a cell that give the same values, as where they lead to one form, count once. The methods share their sites, so they can agree on a difference that is only the sites' scatter, and the margin is only about one standard error of a difference. Against the RPA at the same structures, 36 barriers of defects with H were on average 12% lower in r²SCAN, and 7 to 8% in HSE06 and DD-PBE0, while HISS's scattered by 12%. For 24 of bare vacancies, the root mean square difference was 5% in HSE06 and DD-PBE0, 10% in r²SCAN and 14% in HISS. Converged again in cells eight times as large, in r²SCAN at the lower cutoff, 61 barriers moved by 0.10 eV (root mean square; 12% of their mean), and most where the defect rearranges the film widely. Nine more had saddles whose filled level lay over r²SCAN's conduction edge or within 0.3 eV of it, and at least four of those ionised. Even with their electrons kept at the defect, the nine fell by 25% on average (17% in HSE06 at those structures), and two by over 75%. We found no measurement of single hops in a film, or of H⁻'s, so only H⁺'s long-range diffusion was tested. For H⁺ in crystalline In₂O₃, HSE06's diffusivity at 450 °C was 6 times the measured one, within our bar of 30 times, but its activation energy was 44% (0.21 eV) too high, which misses our bar of 25%. In amorphous InGaZnO₄, HSE06's diffusivity (a geometric mean of eight cells) was off from four measured ones by a factor of 12 (from the logarithms' root mean square), within the bar of 30, being about 12 times too low at 100 °C and 19 times too high at 400. Its activation energy was 54% (0.44 eV) over the slope through those four, which misses the bar of 25%, and the other methods' were 46 to 68% over. The search was widened after the first comparison, in which HSE06 had a factor of 14 and 61%. The four are from one study, by way of a later paper's figure, of films rich in H whose ratio we took to be 1:1:1, and don't lie on one line: deuterium's slope up to 200 °C is 0.89 eV, and H's from 300 °C is 1.29. In crystalline ZnO, where we set no bar as measured slopes disagree, HSE06's diffusivity at 300 °C was about 85 times two measured ones, which traps may lower. Models of films' anneals and transistors' drift that were built on like calculations have missed their tests against measurements."], "members": [{"member": "cooled at 3 K/ps", "note": "Over 11 of 32 sites, with a standard error of about 0.15. In r²SCAN the defect would probably ionise first at 2 of them, and the hop is shallow at 7 of them, where a larger cell would probably lower its barrier.", "HSE06": 1.16, "DD-PBE0": 1.2, "HISS": 1.34, "HSE06, relaxed": 1.16}, {"member": "cooled at 10 K/ps", "note": "Over 21 of 64 sites, with a standard error of about 0.10. In r²SCAN the defect would probably ionise first at 3 of them, and the hop is shallow at 12 of them, where a larger cell would probably lower its barrier.", "HSE06": 1.22, "DD-PBE0": 1.26, "HISS": 1.39, "HSE06, relaxed": 1.22}, {"member": "cooled at 270 K/ps", "note": "Over 14 of 32 sites, with a standard error of about 0.12. In r²SCAN the defect would probably ionise first at 2 of them, and the hop is shallow at 5 of them, where a larger cell would probably lower its barrier.", "HSE06": 1.1, "DD-PBE0": 1.14, "HISS": 1.32, "HSE06, relaxed": 1.1}], "agreement": {"margin": 0.21, "all methods": {"on_each_member's_sign": {"agree": 3, "disagree": 0}, "on_each_pair's_order": {"agree": 0, "disagree": 0, "too_close_to_tell": 3}}, "DD-PBE0 against HSE06": {"on_each_member's_sign": {"agree": 3, "disagree": 0}, "on_each_pair's_order": {"agree": 0, "disagree": 0, "too_close_to_tell": 3}, "mean_difference": 0.04, "mean_absolute_difference_as_percent_of_the_mean_size": 3.4, "mean_absolute_difference_in_changes_between_members_as_percent_of_their_mean_size": null}, "HISS against HSE06": {"on_each_member's_sign": {"agree": 3, "disagree": 0}, "on_each_pair's_order": {"agree": 0, "disagree": 0, "too_close_to_tell": 3}, "mean_difference": 0.19, "mean_absolute_difference_as_percent_of_the_mean_size": 16.4, "mean_absolute_difference_in_changes_between_members_as_percent_of_their_mean_size": null}, "HSE06, relaxed against HSE06": {"on_each_member's_sign": {"agree": 3, "disagree": 0}, "on_each_pair's_order": {"agree": 0, "disagree": 0, "too_close_to_tell": 3}, "mean_difference": 0.0, "mean_absolute_difference_as_percent_of_the_mean_size": 0.0, "mean_absolute_difference_in_changes_between_members_as_percent_of_their_mean_size": null}}}, {"quantity": "the mean over sites of log10 of the rate per second of the lowest hop found at charge −1 (from H on metal to a hydroxyl), at 400 °C", "methods_and_checks": ["Plane-wave PAW DFT, in periodic amorphous cells of about 72 metal atoms that a learned potential quenched and r²SCAN relaxed. r²SCAN found the structures, and the hybrids are single points there. DD-PBE0 has 1/ε∞ of exact exchange, and HISS is a double range-separated hybrid. \"HSE06, relaxed\" is no single point, but has each structure converged again in HSE06. At each charge DFT relaxed starting structures about the site, and for a full shell that stayed there a learned potential proposed more. The lowest form at the site was taken, which needn't be the lowest in the cell. Where hops were searched, it then settled, step by step, into any lower minimum that it reaches with its electrons kept, either over less than 0.2 eV or, if that minimum is no hop away, by a way no higher than its lowest hop. Values are for the settled form unless they say otherwise. H was searched throughout one sphere, of radius 3.5 Å about an O, so its forms lie at different places. At +1 it's a hydroxyl. At −1 it was searched as H⁻ on metal, and separately as a hydroxyl beside two electrons that metals trap within 4.2 Å of the H, and a level takes the lower of those in each method unless it says otherwise. That second search mostly began by drawing two metals together as the O between them made way. It had no learned potential, hops or settling, so how fast its form arises is unknown, and charge 0 wasn't started from it. A hop moves an O or H by over 1.5 Å to another site, or changes what an H is bonded to. It keeps any trapped electrons at every minimum and saddle on its way, and in r²SCAN has a barrier back of at least 0.15 eV. Its barrier is r²SCAN's highest saddle over the start, with no zero-point energy or correction for images. Where it has several, those within 0.1 eV of that one were tested too, and some lower ones, as where its prefactor is large. Its rate adds the waiting time over any of them that lengthens the wait by a quarter or more in some method. An untested one may still be the slowest. A rate is along that one way, and counts no time in any minimum but the start. A hop's end may fall further. A single hop may be undone, so these aren't the activation energies of diffusion. A hop is a site's lowest of its sort in r²SCAN, even where the defect would sooner ionise. A site has no value where none of that sort was converged, and may have none where its search suggests a lower one, so those that have one needn't be typical. Nor has it one in a method in which the hop is shallow, with a filled level at its start or a counted saddle over the conduction edge or within 0.3 eV of it. Rates are from harmonic transition-state theory with quantum modes and no thermal expansion, times Skodje and Truhlar's tunnelling factor for a parabolic barrier. A prefactor is one saddle's rate divided by exp(−barrier/kT), so it includes the zero-point energy, which the barrier leaves out. Every method's rate has r²SCAN's prefactor, in which any other mode within 15 cm⁻¹ of zero counts as 15. Two sites of a cell that give the same values, as where they lead to one form, count once. The methods share their sites, so they can agree on a difference that is only the sites' scatter, and the margin is only about one standard error of a difference. Against the RPA at the same structures, 36 barriers of defects with H were on average 12% lower in r²SCAN, and 7 to 8% in HSE06 and DD-PBE0, while HISS's scattered by 12%. For 24 of bare vacancies, the root mean square difference was 5% in HSE06 and DD-PBE0, 10% in r²SCAN and 14% in HISS. Converged again in cells eight times as large, in r²SCAN at the lower cutoff, 61 barriers moved by 0.10 eV (root mean square; 12% of their mean), and most where the defect rearranges the film widely. Nine more had saddles whose filled level lay over r²SCAN's conduction edge or within 0.3 eV of it, and at least four of those ionised. Even with their electrons kept at the defect, the nine fell by 25% on average (17% in HSE06 at those structures), and two by over 75%. We found no measurement of single hops in a film, or of H⁻'s, so only H⁺'s long-range diffusion was tested. For H⁺ in crystalline In₂O₃, HSE06's diffusivity at 450 °C was 6 times the measured one, within our bar of 30 times, but its activation energy was 44% (0.21 eV) too high, which misses our bar of 25%. In amorphous InGaZnO₄, HSE06's diffusivity (a geometric mean of eight cells) was off from four measured ones by a factor of 12 (from the logarithms' root mean square), within the bar of 30, being about 12 times too low at 100 °C and 19 times too high at 400. Its activation energy was 54% (0.44 eV) over the slope through those four, which misses the bar of 25%, and the other methods' were 46 to 68% over. The search was widened after the first comparison, in which HSE06 had a factor of 14 and 61%. The four are from one study, by way of a later paper's figure, of films rich in H whose ratio we took to be 1:1:1, and don't lie on one line: deuterium's slope up to 200 °C is 0.89 eV, and H's from 300 °C is 1.29. In crystalline ZnO, where we set no bar as measured slopes disagree, HSE06's diffusivity at 300 °C was about 85 times two measured ones, which traps may lower. Models of films' anneals and transistors' drift that were built on like calculations have missed their tests against measurements."], "members": [{"member": "cooled at 3 K/ps", "note": "Over 11 of 32 sites, with a standard error of about 1.01. In r²SCAN the defect would probably ionise first at 2 of them, and the hop is shallow at 7 of them, where a larger cell would probably lower its barrier.", "HSE06": 5.2, "DD-PBE0": 4.9, "HISS": 3.8, "HSE06, relaxed": 5.2}, {"member": "cooled at 10 K/ps", "note": "Over 20 of 64 sites, with a standard error of about 0.67. In r²SCAN the defect would probably ionise first at 3 of them, and the hop is shallow at 12 of them, where a larger cell would probably lower its barrier.", "HSE06": 4.8, "DD-PBE0": 4.6, "HISS": 3.6, "HSE06, relaxed": 4.9}, {"member": "cooled at 270 K/ps", "note": "Over 14 of 32 sites, with a standard error of about 0.86. In r²SCAN the defect would probably ionise first at 2 of them, and the hop is shallow at 5 of them, where a larger cell would probably lower its barrier.", "HSE06": 5.9, "DD-PBE0": 5.6, "HISS": 4.2, "HSE06, relaxed": 5.9}], "agreement": {"margin": 1.43, "all methods": {"on_each_member's_sign": {"agree": 3, "disagree": 0}, "on_each_pair's_order": {"agree": 0, "disagree": 0, "too_close_to_tell": 3}}, "DD-PBE0 against HSE06": {"on_each_member's_sign": {"agree": 3, "disagree": 0}, "on_each_pair's_order": {"agree": 0, "disagree": 0, "too_close_to_tell": 3}, "mean_difference": -0.267, "mean_absolute_difference_as_percent_of_the_mean_size": 5.0, "mean_absolute_difference_in_changes_between_members_as_percent_of_their_mean_size": null}, "HISS against HSE06": {"on_each_member's_sign": {"agree": 3, "disagree": 0}, "on_each_pair's_order": {"agree": 0, "disagree": 0, "too_close_to_tell": 3}, "mean_difference": -1.43, "mean_absolute_difference_as_percent_of_the_mean_size": 27.0, "mean_absolute_difference_in_changes_between_members_as_percent_of_their_mean_size": null}, "HSE06, relaxed against HSE06": {"on_each_member's_sign": {"agree": 3, "disagree": 0}, "on_each_pair's_order": {"agree": 0, "disagree": 0, "too_close_to_tell": 3}, "mean_difference": 0.0333, "mean_absolute_difference_as_percent_of_the_mean_size": 0.6, "mean_absolute_difference_in_changes_between_members_as_percent_of_their_mean_size": null}}}]}